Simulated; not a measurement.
{"series": "N atoms in place of O in amorphous InGaZnO₄ (cooled at 270 K/ps)", "what_changes": "the site, named by the metals about the O that was taken out", "about": "These values are gathered from the members' own records, and the series may have further members that aren't given here. A pair of members is compared in the methods that have both. The methods disagree on it if two put it in opposite orders, each by more than any stated margin, and it's otherwise too close to tell if one is within that margin. Signs are counted likewise. A percentage is null where the mean size is within the margin. Agreement between methods doesn't show that they're right.", "quantities": [{"quantity": "the level (+1/−1) from the conduction edge, in eV", "methods_and_checks": ["Plane-wave PAW DFT in our DFT code, in periodic amorphous cells of about 72 metal atoms that a learned potential quenched and r²SCAN relaxed. r²SCAN found the structures, and the hybrids are single points there. DD-PBE0 has 1/ε∞ of exact exchange, and HISS is a double range-separated hybrid. Each site is an O that was chosen at random, apart from its cell's others. \"HSE06, relaxed\" is no single point, but has each structure converged again in HSE06. At each charge DFT relaxed starting structures about the site. Where a first round of those gave a form of the wanted sort, with an even number of electrons, a learned potential proposed more. The lowest form of that sort was taken, which needn't be the lowest in the cell. Where hops were searched, it then settled, step by step, into any lower minimum that it reaches with its charge kept, either over less than 0.2 eV or, if that minimum is no hop away, by a way no higher than its lowest hop. The film wasn't annealed about it. At −1 it's the ion N³⁻ at the chosen O's site, or within 2.5 Å of it. At 0 that N has one hole, and at +1 it's bonded to a neighbouring O, wherever the two then lie. A lone N with two holes, or one that is bonded to several O, wasn't searched. A single hole counts as trapped if two atoms have at least 0.45 of its spin in r²SCAN, by Hirshfeld's moments. r²SCAN tends to spread a hole, and to distort the film too little about it. It may find none where a hybrid would, and the hybrids' single points may bind one too weakly. That, or a missed form, would make the correlation energy U too low. A formation energy has the Fermi level at the same method's conduction edge, counts N from ½N₂ and O from ½O₂ at rest, and has Kumagai and Oba's correction for a charge's images. A level (q/q′) is the Fermi level at which those charges' lowest forms tie. Unless they say otherwise, levels are counted from the same method's conduction edge in the perfect cell, with its atoms at rest, so a positive one is in the band. The valence edge is that cell's highest filled level, and a level under it means that the holes would rather be in the band. Two charges' forms may lie at different places, and what is calculated from both then includes the energy of that move. A site that has no such form, as one that traps nothing, has no value. At 30 sites of ten such defects in three compositions, r²SCAN's search was repeated with up to twice the starts and other random shakes. Of their 55 forms, 51 kept their energy within 0.05 eV. The other four differed by 0.3 to 0.5 eV (20 to 35% of r²SCAN's mean gap), two each way, so a search can miss a lower form. In cells four times as large, relaxed again in r²SCAN at the lower cutoff and with no new search, 55 formation energies moved by 0.13 eV, and 39 levels by 0.12 (root mean squares; both about 9% of that gap). Those of charged added O, of two holes and of two trapped electrons moved by up to 0.5. At the same structures, 16 r²SCAN levels differed in VASP by 0.04 eV, and 47 formation energies by 0.08 (root mean squares; 3 and 6% of that gap). From each method's conduction edge, 27 two-electron levels of added O, and of N, F or Cl in an O's place, lay on average 0.60 eV higher in r²SCAN than in the RPA with G₀W₀'s edge, and 0.42 higher in HSE06 (20 and 14% of G₀W₀'s gap). DD-PBE0's and HISS's differed from the RPA's by 2 and 4% of it (root mean squares). No energy or level of this defect in an amorphous film was compared with a measurement, so those and their trends with composition are unchecked. In crystals, the enthalpies of making Zn₃N₂, GaN and InN from their metals' oxides and N₂, with O₂ given off, were compared with measured ones, at 298 K and with r²SCAN's harmonic modes. HSE06's were 8% too low (0.39 eV for each N; a root mean square), which misses our bar of 0.2 eV, DD-PBE0's 8%, r²SCAN's 6% and HISS's 3%. HSE06's changes between metals were off by 22% of the measured changes, within our bar of 50%. In crystalline ZnO, the (0/−1) level's depth under the conduction edge was compared with a measured optical threshold. HSE06's was 45% too shallow (0.95 eV), which misses our bar of 0.3 eV, r²SCAN's 72%, DD-PBE0's 30% and HISS's 27%, though a threshold can overstate a level's depth. There HSE06 puts most of the neutral form's hole on N, as is observed. The level's change between oxides is unchecked. HSE06's gap of amorphous InGaZnO₄ is 21% under measured ones, and DD-PBE0's and HISS's are 8 to 9% over."], "members": [{"member": "cell 1, site 118 (In2GaZn)", "r²SCAN": -1.02, "HSE06": -1.23, "DD-PBE0": -1.66, "HISS": -1.69, "HSE06, relaxed": -1.24}, {"member": "cell 1, site 146 (InGaZn2)", "r²SCAN": -0.62, "HSE06": -0.82, "DD-PBE0": -1.23, "HISS": -1.19, "HSE06, relaxed": -0.85}, {"member": "cell 2, site 133 (InGaZn2)", "r²SCAN": -0.89, "HSE06": -1.1, "DD-PBE0": -1.54, "HISS": -1.62, "HSE06, relaxed": -1.12}, {"member": "cell 2, site 146 (InGaZn2)", "r²SCAN": -0.93, "HSE06": -1.16, "DD-PBE0": -1.6, "HISS": -1.65, "HSE06, relaxed": -1.19}, {"member": "cell 3, site 101 (In2Ga)", "r²SCAN": -0.53, "HSE06": -0.7, "DD-PBE0": -1.12, "HISS": -1.07, "HSE06, relaxed": -0.74}, {"member": "cell 3, site 167 (In2Zn2)", "r²SCAN": -0.43, "HSE06": -0.69, "DD-PBE0": -1.14, "HISS": -1.24, "HSE06, relaxed": -0.72}, {"member": "cell 4, site 121 (InGa2Zn)", "note": "Its defect led to a lower form of the cell. ", "r²SCAN": -0.56, "HSE06": -0.75, "DD-PBE0": -1.19, "HISS": -1.28, "HSE06, relaxed": -0.78}, {"member": "cell 4, site 79 (InGaZn2)", "r²SCAN": -1.06, "HSE06": -1.25, "DD-PBE0": -1.68, "HISS": -1.71, "HSE06, relaxed": -1.27}, {"member": "cell 5, site 122 (In2Ga2)", "note": "Its defect led to a lower form of the cell. ", "r²SCAN": -0.9, "HSE06": -1.07, "DD-PBE0": -1.48, "HISS": -1.48, "HSE06, relaxed": -1.1}, {"member": "cell 5, site 145 (InGaZn2)", "note": "Its defect led to a lower form of the cell. Its charges' forms lie 2.1 Å apart.", "r²SCAN": -0.28, "HSE06": -0.42, "DD-PBE0": -0.83, "HISS": -0.8, "HSE06, relaxed": -0.45}, {"member": "cell 6, site 118 (In2Ga)", "r²SCAN": -0.42, "HSE06": -0.59, "DD-PBE0": -1.01, "HISS": -1.02, "HSE06, relaxed": -0.63}, {"member": "cell 6, site 80 (In2Zn)", "note": "Its charges' forms lie 2.6 Å apart.", "r²SCAN": -0.25, "HSE06": -0.42, "DD-PBE0": -0.83, "HISS": -0.76, "HSE06, relaxed": -0.46}, {"member": "cell 7, site 145 (In2GaZn)", "r²SCAN": -0.98, "HSE06": -1.19, "DD-PBE0": -1.61, "HISS": -1.65, "HSE06, relaxed": -1.2}, {"member": "cell 7, site 73 (In2Ga2)", "r²SCAN": -0.44, "HSE06": -0.58, "DD-PBE0": -0.99, "HISS": -0.89, "HSE06, relaxed": -0.61}, {"member": "cell 8, site 107 (GaZn3)", "r²SCAN": -0.44, "HSE06": -0.67, "DD-PBE0": -1.1, "HISS": -1.14, "HSE06, relaxed": -0.7}, {"member": "cell 8, site 125 (InZn3)", "r²SCAN": -0.8, "HSE06": -0.99, "DD-PBE0": -1.41, "HISS": -1.37, "HSE06, relaxed": -1.02}], "agreement": {"margin": 0.05, "all methods": {"on_each_member's_sign": {"agree": 16, "disagree": 0}, "on_each_pair's_order": {"agree": 97, "disagree": 3, "too_close_to_tell": 20}}, "HSE06 against r²SCAN": {"on_each_member's_sign": {"agree": 16, "disagree": 0}, "on_each_pair's_order": {"agree": 104, "disagree": 0, "too_close_to_tell": 16}, "mean_difference": -0.192, "mean_absolute_difference_as_percent_of_the_mean_size": 29.2, "mean_absolute_difference_in_changes_between_members_as_percent_of_their_mean_size": 11.6}, "DD-PBE0 against r²SCAN": {"on_each_member's_sign": {"agree": 16, "disagree": 0}, "on_each_pair's_order": {"agree": 102, "disagree": 0, "too_close_to_tell": 18}, "mean_difference": -0.617, "mean_absolute_difference_as_percent_of_the_mean_size": 93.6, "mean_absolute_difference_in_changes_between_members_as_percent_of_their_mean_size": 15.7}, "HISS against r²SCAN": {"on_each_member's_sign": {"agree": 16, "disagree": 0}, "on_each_pair's_order": {"agree": 97, "disagree": 3, "too_close_to_tell": 20}, "mean_difference": -0.626, "mean_absolute_difference_as_percent_of_the_mean_size": 94.9, "mean_absolute_difference_in_changes_between_members_as_percent_of_their_mean_size": 35.6}, "HSE06, relaxed against r²SCAN": {"on_each_member's_sign": {"agree": 16, "disagree": 0}, "on_each_pair's_order": {"agree": 103, "disagree": 0, "too_close_to_tell": 17}, "mean_difference": -0.221, "mean_absolute_difference_as_percent_of_the_mean_size": 33.5, "mean_absolute_difference_in_changes_between_members_as_percent_of_their_mean_size": 10.4}}}, {"quantity": "the level (+1/0) from the conduction edge, in eV", "methods_and_checks": ["Plane-wave PAW DFT in our DFT code, in periodic amorphous cells of about 72 metal atoms that a learned potential quenched and r²SCAN relaxed. r²SCAN found the structures, and the hybrids are single points there. DD-PBE0 has 1/ε∞ of exact exchange, and HISS is a double range-separated hybrid. Each site is an O that was chosen at random, apart from its cell's others. \"HSE06, relaxed\" is no single point, but has each structure converged again in HSE06. At each charge DFT relaxed starting structures about the site. Where a first round of those gave a form of the wanted sort, with an even number of electrons, a learned potential proposed more. The lowest form of that sort was taken, which needn't be the lowest in the cell. Where hops were searched, it then settled, step by step, into any lower minimum that it reaches with its charge kept, either over less than 0.2 eV or, if that minimum is no hop away, by a way no higher than its lowest hop. The film wasn't annealed about it. At −1 it's the ion N³⁻ at the chosen O's site, or within 2.5 Å of it. At 0 that N has one hole, and at +1 it's bonded to a neighbouring O, wherever the two then lie. A lone N with two holes, or one that is bonded to several O, wasn't searched. A single hole counts as trapped if two atoms have at least 0.45 of its spin in r²SCAN, by Hirshfeld's moments. r²SCAN tends to spread a hole, and to distort the film too little about it. It may find none where a hybrid would, and the hybrids' single points may bind one too weakly. That, or a missed form, would make the correlation energy U too low. A formation energy has the Fermi level at the same method's conduction edge, counts N from ½N₂ and O from ½O₂ at rest, and has Kumagai and Oba's correction for a charge's images. A level (q/q′) is the Fermi level at which those charges' lowest forms tie. Unless they say otherwise, levels are counted from the same method's conduction edge in the perfect cell, with its atoms at rest, so a positive one is in the band. The valence edge is that cell's highest filled level, and a level under it means that the holes would rather be in the band. Two charges' forms may lie at different places, and what is calculated from both then includes the energy of that move. A site that has no such form, as one that traps nothing, has no value. At 30 sites of ten such defects in three compositions, r²SCAN's search was repeated with up to twice the starts and other random shakes. Of their 55 forms, 51 kept their energy within 0.05 eV. The other four differed by 0.3 to 0.5 eV (20 to 35% of r²SCAN's mean gap), two each way, so a search can miss a lower form. In cells four times as large, relaxed again in r²SCAN at the lower cutoff and with no new search, 55 formation energies moved by 0.13 eV, and 39 levels by 0.12 (root mean squares; both about 9% of that gap). Those of charged added O, of two holes and of two trapped electrons moved by up to 0.5. At the same structures, 16 r²SCAN levels differed in VASP by 0.04 eV, and 47 formation energies by 0.08 (root mean squares; 3 and 6% of that gap). From each method's conduction edge, 27 two-electron levels of added O, and of N, F or Cl in an O's place, lay on average 0.60 eV higher in r²SCAN than in the RPA with G₀W₀'s edge, and 0.42 higher in HSE06 (20 and 14% of G₀W₀'s gap). DD-PBE0's and HISS's differed from the RPA's by 2 and 4% of it (root mean squares). No energy or level of this defect in an amorphous film was compared with a measurement, so those and their trends with composition are unchecked. In crystals, the enthalpies of making Zn₃N₂, GaN and InN from their metals' oxides and N₂, with O₂ given off, were compared with measured ones, at 298 K and with r²SCAN's harmonic modes. HSE06's were 8% too low (0.39 eV for each N; a root mean square), which misses our bar of 0.2 eV, DD-PBE0's 8%, r²SCAN's 6% and HISS's 3%. HSE06's changes between metals were off by 22% of the measured changes, within our bar of 50%. In crystalline ZnO, the (0/−1) level's depth under the conduction edge was compared with a measured optical threshold. HSE06's was 45% too shallow (0.95 eV), which misses our bar of 0.3 eV, r²SCAN's 72%, DD-PBE0's 30% and HISS's 27%, though a threshold can overstate a level's depth. There HSE06 puts most of the neutral form's hole on N, as is observed. The level's change between oxides is unchecked. HSE06's gap of amorphous InGaZnO₄ is 21% under measured ones, and DD-PBE0's and HISS's are 8 to 9% over."], "members": [{"member": "cell 1, site 118 (In2GaZn)", "r²SCAN": -1.25, "HSE06": -1.21, "DD-PBE0": -1.65, "HISS": -1.74, "HSE06, relaxed": -1.23}, {"member": "cell 1, site 146 (InGaZn2)", "r²SCAN": -0.77, "HSE06": -0.8, "DD-PBE0": -1.22, "HISS": -1.22, "HSE06, relaxed": -0.82}, {"member": "cell 2, site 133 (InGaZn2)", "r²SCAN": -0.62, "HSE06": -0.58, "DD-PBE0": -1.02, "HISS": -1.21, "HSE06, relaxed": -0.62}, {"member": "cell 2, site 146 (InGaZn2)", "r²SCAN": -1.22, "HSE06": -1.27, "DD-PBE0": -1.73, "HISS": -1.93, "HSE06, relaxed": -1.32}, {"member": "cell 3, site 101 (In2Ga)", "r²SCAN": -0.86, "HSE06": -0.97, "DD-PBE0": -1.42, "HISS": -1.5, "HSE06, relaxed": -1.0}, {"member": "cell 3, site 167 (In2Zn2)", "r²SCAN": -0.29, "HSE06": -0.39, "DD-PBE0": -0.88, "HISS": -1.15, "HSE06, relaxed": -0.41}, {"member": "cell 4, site 121 (InGa2Zn)", "note": "Its defect led to a lower form of the cell. ", "r²SCAN": -0.56, "HSE06": -0.55, "DD-PBE0": -1.01, "HISS": -1.18, "HSE06, relaxed": -0.59}, {"member": "cell 4, site 79 (InGaZn2)", "r²SCAN": -1.38, "HSE06": -1.35, "DD-PBE0": -1.8, "HISS": -1.93, "HSE06, relaxed": -1.37}, {"member": "cell 5, site 122 (In2Ga2)", "note": "Its defect led to a lower form of the cell. ", "r²SCAN": -0.91, "HSE06": -1.0, "DD-PBE0": -1.46, "HISS": -1.62, "HSE06, relaxed": -1.02}, {"member": "cell 5, site 145 (InGaZn2)", "note": "Its defect led to a lower form of the cell. Its charges' forms lie 2.6 Å apart.", "r²SCAN": -0.38, "HSE06": -0.39, "DD-PBE0": -0.84, "HISS": -0.96, "HSE06, relaxed": -0.4}, {"member": "cell 6, site 118 (In2Ga)", "r²SCAN": -0.17, "HSE06": -0.21, "DD-PBE0": -0.66, "HISS": -0.82, "HSE06, relaxed": -0.26}, {"member": "cell 6, site 80 (In2Zn)", "note": "Its charges' forms lie 2.6 Å apart.", "r²SCAN": -0.82, "HSE06": -0.93, "DD-PBE0": -1.38, "HISS": -1.47, "HSE06, relaxed": -0.97}, {"member": "cell 7, site 145 (In2GaZn)", "r²SCAN": -1.14, "HSE06": -1.24, "DD-PBE0": -1.68, "HISS": -1.86, "HSE06, relaxed": -1.23}, {"member": "cell 7, site 73 (In2Ga2)", "r²SCAN": -0.23, "HSE06": -0.24, "DD-PBE0": -0.66, "HISS": -0.63, "HSE06, relaxed": -0.26}, {"member": "cell 8, site 107 (GaZn3)", "r²SCAN": -0.41, "HSE06": -0.44, "DD-PBE0": -0.89, "HISS": -1.01, "HSE06, relaxed": -0.48}, {"member": "cell 8, site 125 (InZn3)", "r²SCAN": -0.76, "HSE06": -0.77, "DD-PBE0": -1.2, "HISS": -1.21, "HSE06, relaxed": -0.79}], "agreement": {"margin": 0.05, "all methods": {"on_each_member's_sign": {"agree": 16, "disagree": 0}, "on_each_pair's_order": {"agree": 101, "disagree": 4, "too_close_to_tell": 15}}, "HSE06 against r²SCAN": {"on_each_member's_sign": {"agree": 16, "disagree": 0}, "on_each_pair's_order": {"agree": 108, "disagree": 0, "too_close_to_tell": 12}, "mean_difference": -0.0356, "mean_absolute_difference_as_percent_of_the_mean_size": 6.9, "mean_absolute_difference_in_changes_between_members_as_percent_of_their_mean_size": 13.8}, "DD-PBE0 against r²SCAN": {"on_each_member's_sign": {"agree": 16, "disagree": 0}, "on_each_pair's_order": {"agree": 108, "disagree": 0, "too_close_to_tell": 12}, "mean_difference": -0.483, "mean_absolute_difference_as_percent_of_the_mean_size": 65.7, "mean_absolute_difference_in_changes_between_members_as_percent_of_their_mean_size": 16.1}, "HISS against r²SCAN": {"on_each_member's_sign": {"agree": 16, "disagree": 0}, "on_each_pair's_order": {"agree": 103, "disagree": 4, "too_close_to_tell": 13}, "mean_difference": -0.604, "mean_absolute_difference_as_percent_of_the_mean_size": 82.2, "mean_absolute_difference_in_changes_between_members_as_percent_of_their_mean_size": 30.4}, "HSE06, relaxed against r²SCAN": {"on_each_member's_sign": {"agree": 16, "disagree": 0}, "on_each_pair's_order": {"agree": 108, "disagree": 0, "too_close_to_tell": 12}, "mean_difference": -0.0625, "mean_absolute_difference_as_percent_of_the_mean_size": 9.0, "mean_absolute_difference_in_changes_between_members_as_percent_of_their_mean_size": 14.1}}}, {"quantity": "the level (0/−1) from the conduction edge, in eV", "methods_and_checks": ["Plane-wave PAW DFT in our DFT code, in periodic amorphous cells of about 72 metal atoms that a learned potential quenched and r²SCAN relaxed. r²SCAN found the structures, and the hybrids are single points there. DD-PBE0 has 1/ε∞ of exact exchange, and HISS is a double range-separated hybrid. Each site is an O that was chosen at random, apart from its cell's others. \"HSE06, relaxed\" is no single point, but has each structure converged again in HSE06. At each charge DFT relaxed starting structures about the site. Where a first round of those gave a form of the wanted sort, with an even number of electrons, a learned potential proposed more. The lowest form of that sort was taken, which needn't be the lowest in the cell. Where hops were searched, it then settled, step by step, into any lower minimum that it reaches with its charge kept, either over less than 0.2 eV or, if that minimum is no hop away, by a way no higher than its lowest hop. The film wasn't annealed about it. At −1 it's the ion N³⁻ at the chosen O's site, or within 2.5 Å of it. At 0 that N has one hole, and at +1 it's bonded to a neighbouring O, wherever the two then lie. A lone N with two holes, or one that is bonded to several O, wasn't searched. A single hole counts as trapped if two atoms have at least 0.45 of its spin in r²SCAN, by Hirshfeld's moments. r²SCAN tends to spread a hole, and to distort the film too little about it. It may find none where a hybrid would, and the hybrids' single points may bind one too weakly. That, or a missed form, would make the correlation energy U too low. A formation energy has the Fermi level at the same method's conduction edge, counts N from ½N₂ and O from ½O₂ at rest, and has Kumagai and Oba's correction for a charge's images. A level (q/q′) is the Fermi level at which those charges' lowest forms tie. Unless they say otherwise, levels are counted from the same method's conduction edge in the perfect cell, with its atoms at rest, so a positive one is in the band. The valence edge is that cell's highest filled level, and a level under it means that the holes would rather be in the band. Two charges' forms may lie at different places, and what is calculated from both then includes the energy of that move. A site that has no such form, as one that traps nothing, has no value. At 30 sites of ten such defects in three compositions, r²SCAN's search was repeated with up to twice the starts and other random shakes. Of their 55 forms, 51 kept their energy within 0.05 eV. The other four differed by 0.3 to 0.5 eV (20 to 35% of r²SCAN's mean gap), two each way, so a search can miss a lower form. In cells four times as large, relaxed again in r²SCAN at the lower cutoff and with no new search, 55 formation energies moved by 0.13 eV, and 39 levels by 0.12 (root mean squares; both about 9% of that gap). Those of charged added O, of two holes and of two trapped electrons moved by up to 0.5. At the same structures, 16 r²SCAN levels differed in VASP by 0.04 eV, and 47 formation energies by 0.08 (root mean squares; 3 and 6% of that gap). From each method's conduction edge, 27 two-electron levels of added O, and of N, F or Cl in an O's place, lay on average 0.60 eV higher in r²SCAN than in the RPA with G₀W₀'s edge, and 0.42 higher in HSE06 (20 and 14% of G₀W₀'s gap). DD-PBE0's and HISS's differed from the RPA's by 2 and 4% of it (root mean squares). No energy or level of this defect in an amorphous film was compared with a measurement, so those and their trends with composition are unchecked. In crystals, the enthalpies of making Zn₃N₂, GaN and InN from their metals' oxides and N₂, with O₂ given off, were compared with measured ones, at 298 K and with r²SCAN's harmonic modes. HSE06's were 8% too low (0.39 eV for each N; a root mean square), which misses our bar of 0.2 eV, DD-PBE0's 8%, r²SCAN's 6% and HISS's 3%. HSE06's changes between metals were off by 22% of the measured changes, within our bar of 50%. In crystalline ZnO, the (0/−1) level's depth under the conduction edge was compared with a measured optical threshold. HSE06's was 45% too shallow (0.95 eV), which misses our bar of 0.3 eV, r²SCAN's 72%, DD-PBE0's 30% and HISS's 27%, though a threshold can overstate a level's depth. There HSE06 puts most of the neutral form's hole on N, as is observed. The level's change between oxides is unchecked. HSE06's gap of amorphous InGaZnO₄ is 21% under measured ones, and DD-PBE0's and HISS's are 8 to 9% over."], "members": [{"member": "cell 1, site 118 (In2GaZn)", "r²SCAN": -0.79, "HSE06": -1.24, "DD-PBE0": -1.67, "HISS": -1.63, "HSE06, relaxed": -1.26}, {"member": "cell 1, site 146 (InGaZn2)", "r²SCAN": -0.48, "HSE06": -0.84, "DD-PBE0": -1.24, "HISS": -1.15, "HSE06, relaxed": -0.87}, {"member": "cell 2, site 133 (InGaZn2)", "r²SCAN": -1.17, "HSE06": -1.62, "DD-PBE0": -2.06, "HISS": -2.04, "HSE06, relaxed": -1.62}, {"member": "cell 2, site 146 (InGaZn2)", "r²SCAN": -0.64, "HSE06": -1.05, "DD-PBE0": -1.46, "HISS": -1.38, "HSE06, relaxed": -1.05}, {"member": "cell 3, site 101 (In2Ga)", "r²SCAN": -0.19, "HSE06": -0.44, "DD-PBE0": -0.81, "HISS": -0.63, "HSE06, relaxed": -0.48}, {"member": "cell 3, site 167 (In2Zn2)", "r²SCAN": -0.57, "HSE06": -0.99, "DD-PBE0": -1.41, "HISS": -1.34, "HSE06, relaxed": -1.02}, {"member": "cell 4, site 121 (InGa2Zn)", "note": "Its defect led to a lower form of the cell. ", "r²SCAN": -0.55, "HSE06": -0.96, "DD-PBE0": -1.38, "HISS": -1.38, "HSE06, relaxed": -0.98}, {"member": "cell 4, site 79 (InGaZn2)", "r²SCAN": -0.74, "HSE06": -1.14, "DD-PBE0": -1.56, "HISS": -1.5, "HSE06, relaxed": -1.16}, {"member": "cell 5, site 122 (In2Ga2)", "note": "Its defect led to a lower form of the cell. ", "r²SCAN": -0.89, "HSE06": -1.14, "DD-PBE0": -1.51, "HISS": -1.34, "HSE06, relaxed": -1.18}, {"member": "cell 5, site 145 (InGaZn2)", "note": "Its defect led to a lower form of the cell.", "r²SCAN": -0.18, "HSE06": -0.46, "DD-PBE0": -0.83, "HISS": -0.64, "HSE06, relaxed": -0.5}, {"member": "cell 6, site 118 (In2Ga)", "r²SCAN": -0.67, "HSE06": -0.97, "DD-PBE0": -1.36, "HISS": -1.23, "HSE06, relaxed": -1.0}, {"member": "cell 6, site 80 (In2Zn)", "r²SCAN": 0.32, "HSE06": 0.1, "DD-PBE0": -0.27, "HISS": -0.04, "HSE06, relaxed": 0.05}, {"member": "cell 7, site 145 (In2GaZn)", "r²SCAN": -0.83, "HSE06": -1.14, "DD-PBE0": -1.54, "HISS": -1.43, "HSE06, relaxed": -1.17}, {"member": "cell 7, site 73 (In2Ga2)", "r²SCAN": -0.64, "HSE06": -0.92, "DD-PBE0": -1.31, "HISS": -1.15, "HSE06, relaxed": -0.95}, {"member": "cell 8, site 107 (GaZn3)", "r²SCAN": -0.46, "HSE06": -0.9, "DD-PBE0": -1.32, "HISS": -1.26, "HSE06, relaxed": -0.92}, {"member": "cell 8, site 125 (InZn3)", "r²SCAN": -0.84, "HSE06": -1.22, "DD-PBE0": -1.63, "HISS": -1.54, "HSE06, relaxed": -1.25}], "agreement": {"margin": 0.05, "all methods": {"on_each_member's_sign": {"agree": 15, "disagree": 1}, "on_each_pair's_order": {"agree": 90, "disagree": 9, "too_close_to_tell": 21}}, "HSE06 against r²SCAN": {"on_each_member's_sign": {"agree": 16, "disagree": 0}, "on_each_pair's_order": {"agree": 100, "disagree": 2, "too_close_to_tell": 18}, "mean_difference": -0.351, "mean_absolute_difference_as_percent_of_the_mean_size": 56.3, "mean_absolute_difference_in_changes_between_members_as_percent_of_their_mean_size": 24.5}, "DD-PBE0 against r²SCAN": {"on_each_member's_sign": {"agree": 15, "disagree": 1}, "on_each_pair's_order": {"agree": 97, "disagree": 3, "too_close_to_tell": 20}, "mean_difference": -0.753, "mean_absolute_difference_as_percent_of_the_mean_size": 120.9, "mean_absolute_difference_in_changes_between_members_as_percent_of_their_mean_size": 31.6}, "HISS against r²SCAN": {"on_each_member's_sign": {"agree": 15, "disagree": 0, "too_close_to_tell": 1}, "on_each_pair's_order": {"agree": 90, "disagree": 9, "too_close_to_tell": 21}, "mean_difference": -0.647, "mean_absolute_difference_as_percent_of_the_mean_size": 104.0, "mean_absolute_difference_in_changes_between_members_as_percent_of_their_mean_size": 51.4}, "HSE06, relaxed against r²SCAN": {"on_each_member's_sign": {"agree": 15, "disagree": 0, "too_close_to_tell": 1}, "on_each_pair's_order": {"agree": 99, "disagree": 2, "too_close_to_tell": 19}, "mean_difference": -0.378, "mean_absolute_difference_as_percent_of_the_mean_size": 60.6, "mean_absolute_difference_in_changes_between_members_as_percent_of_their_mean_size": 21.3}}}, {"quantity": "the level (+1/−1) over the valence edge, in eV", "methods_and_checks": ["Plane-wave PAW DFT in our DFT code, in periodic amorphous cells of about 72 metal atoms that a learned potential quenched and r²SCAN relaxed. r²SCAN found the structures, and the hybrids are single points there. DD-PBE0 has 1/ε∞ of exact exchange, and HISS is a double range-separated hybrid. Each site is an O that was chosen at random, apart from its cell's others. \"HSE06, relaxed\" is no single point, but has each structure converged again in HSE06. At each charge DFT relaxed starting structures about the site. Where a first round of those gave a form of the wanted sort, with an even number of electrons, a learned potential proposed more. The lowest form of that sort was taken, which needn't be the lowest in the cell. Where hops were searched, it then settled, step by step, into any lower minimum that it reaches with its charge kept, either over less than 0.2 eV or, if that minimum is no hop away, by a way no higher than its lowest hop. The film wasn't annealed about it. At −1 it's the ion N³⁻ at the chosen O's site, or within 2.5 Å of it. At 0 that N has one hole, and at +1 it's bonded to a neighbouring O, wherever the two then lie. A lone N with two holes, or one that is bonded to several O, wasn't searched. A single hole counts as trapped if two atoms have at least 0.45 of its spin in r²SCAN, by Hirshfeld's moments. r²SCAN tends to spread a hole, and to distort the film too little about it. It may find none where a hybrid would, and the hybrids' single points may bind one too weakly. That, or a missed form, would make the correlation energy U too low. A formation energy has the Fermi level at the same method's conduction edge, counts N from ½N₂ and O from ½O₂ at rest, and has Kumagai and Oba's correction for a charge's images. A level (q/q′) is the Fermi level at which those charges' lowest forms tie. Unless they say otherwise, levels are counted from the same method's conduction edge in the perfect cell, with its atoms at rest, so a positive one is in the band. The valence edge is that cell's highest filled level, and a level under it means that the holes would rather be in the band. Two charges' forms may lie at different places, and what is calculated from both then includes the energy of that move. A site that has no such form, as one that traps nothing, has no value. At 30 sites of ten such defects in three compositions, r²SCAN's search was repeated with up to twice the starts and other random shakes. Of their 55 forms, 51 kept their energy within 0.05 eV. The other four differed by 0.3 to 0.5 eV (20 to 35% of r²SCAN's mean gap), two each way, so a search can miss a lower form. In cells four times as large, relaxed again in r²SCAN at the lower cutoff and with no new search, 55 formation energies moved by 0.13 eV, and 39 levels by 0.12 (root mean squares; both about 9% of that gap). Those of charged added O, of two holes and of two trapped electrons moved by up to 0.5. At the same structures, 16 r²SCAN levels differed in VASP by 0.04 eV, and 47 formation energies by 0.08 (root mean squares; 3 and 6% of that gap). From each method's conduction edge, 27 two-electron levels of added O, and of N, F or Cl in an O's place, lay on average 0.60 eV higher in r²SCAN than in the RPA with G₀W₀'s edge, and 0.42 higher in HSE06 (20 and 14% of G₀W₀'s gap). DD-PBE0's and HISS's differed from the RPA's by 2 and 4% of it (root mean squares). No energy or level of this defect in an amorphous film was compared with a measurement, so those and their trends with composition are unchecked. In crystals, the enthalpies of making Zn₃N₂, GaN and InN from their metals' oxides and N₂, with O₂ given off, were compared with measured ones, at 298 K and with r²SCAN's harmonic modes. HSE06's were 8% too low (0.39 eV for each N; a root mean square), which misses our bar of 0.2 eV, DD-PBE0's 8%, r²SCAN's 6% and HISS's 3%. HSE06's changes between metals were off by 22% of the measured changes, within our bar of 50%. In crystalline ZnO, the (0/−1) level's depth under the conduction edge was compared with a measured optical threshold. HSE06's was 45% too shallow (0.95 eV), which misses our bar of 0.3 eV, r²SCAN's 72%, DD-PBE0's 30% and HISS's 27%, though a threshold can overstate a level's depth. There HSE06 puts most of the neutral form's hole on N, as is observed. The level's change between oxides is unchecked. HSE06's gap of amorphous InGaZnO₄ is 21% under measured ones, and DD-PBE0's and HISS's are 8 to 9% over."], "members": [{"member": "cell 1, site 118 (In2GaZn)", "r²SCAN": 0.49, "HSE06": 1.4, "DD-PBE0": 1.95, "HISS": 1.88, "HSE06, relaxed": 1.43}, {"member": "cell 1, site 146 (InGaZn2)", "r²SCAN": 0.89, "HSE06": 1.81, "DD-PBE0": 2.38, "HISS": 2.38, "HSE06, relaxed": 1.83}, {"member": "cell 2, site 133 (InGaZn2)", "r²SCAN": 0.52, "HSE06": 1.42, "DD-PBE0": 1.96, "HISS": 1.8, "HSE06, relaxed": 1.43}, {"member": "cell 2, site 146 (InGaZn2)", "r²SCAN": 0.48, "HSE06": 1.36, "DD-PBE0": 1.91, "HISS": 1.77, "HSE06, relaxed": 1.36}, {"member": "cell 3, site 101 (In2Ga)", "r²SCAN": 0.71, "HSE06": 1.62, "DD-PBE0": 2.18, "HISS": 2.12, "HSE06, relaxed": 1.66}, {"member": "cell 3, site 167 (In2Zn2)", "r²SCAN": 0.81, "HSE06": 1.63, "DD-PBE0": 2.15, "HISS": 1.95, "HSE06, relaxed": 1.69}, {"member": "cell 4, site 121 (InGa2Zn)", "note": "Its defect led to a lower form of the cell. ", "r²SCAN": 0.6, "HSE06": 1.55, "DD-PBE0": 2.09, "HISS": 1.9, "HSE06, relaxed": 1.6}, {"member": "cell 4, site 79 (InGaZn2)", "r²SCAN": 0.17, "HSE06": 1.12, "DD-PBE0": 1.66, "HISS": 1.54, "HSE06, relaxed": 1.17}, {"member": "cell 5, site 122 (In2Ga2)", "note": "Its defect led to a lower form of the cell. ", "r²SCAN": 0.28, "HSE06": 1.26, "DD-PBE0": 1.81, "HISS": 1.7, "HSE06, relaxed": 1.28}, {"member": "cell 5, site 145 (InGaZn2)", "note": "Its defect led to a lower form of the cell. Its charges' forms lie 2.1 Å apart.", "r²SCAN": 0.88, "HSE06": 1.86, "DD-PBE0": 2.42, "HISS": 2.36, "HSE06, relaxed": 1.91}, {"member": "cell 6, site 118 (In2Ga)", "r²SCAN": 0.91, "HSE06": 1.86, "DD-PBE0": 2.41, "HISS": 2.34, "HSE06, relaxed": 1.88}, {"member": "cell 6, site 80 (In2Zn)", "note": "Its charges' forms lie 2.6 Å apart.", "r²SCAN": 1.08, "HSE06": 2.03, "DD-PBE0": 2.6, "HISS": 2.61, "HSE06, relaxed": 2.05}, {"member": "cell 7, site 145 (In2GaZn)", "r²SCAN": 0.5, "HSE06": 1.41, "DD-PBE0": 1.97, "HISS": 1.86, "HSE06, relaxed": 1.45}, {"member": "cell 7, site 73 (In2Ga2)", "r²SCAN": 1.04, "HSE06": 2.02, "DD-PBE0": 2.59, "HISS": 2.61, "HSE06, relaxed": 2.05}, {"member": "cell 8, site 107 (GaZn3)", "r²SCAN": 0.89, "HSE06": 1.75, "DD-PBE0": 2.29, "HISS": 2.2, "HSE06, relaxed": 1.75}, {"member": "cell 8, site 125 (InZn3)", "r²SCAN": 0.53, "HSE06": 1.42, "DD-PBE0": 1.98, "HISS": 1.96, "HSE06, relaxed": 1.43}], "agreement": {"margin": 0.05, "all methods": {"on_each_member's_sign": {"agree": 16, "disagree": 0}, "on_each_pair's_order": {"agree": 97, "disagree": 2, "too_close_to_tell": 21}}, "HSE06 against r²SCAN": {"on_each_member's_sign": {"agree": 16, "disagree": 0}, "on_each_pair's_order": {"agree": 102, "disagree": 0, "too_close_to_tell": 18}, "mean_difference": 0.921, "mean_absolute_difference_as_percent_of_the_mean_size": 136.7, "mean_absolute_difference_in_changes_between_members_as_percent_of_their_mean_size": 16.8}, "DD-PBE0 against r²SCAN": {"on_each_member's_sign": {"agree": 16, "disagree": 0}, "on_each_pair's_order": {"agree": 102, "disagree": 0, "too_close_to_tell": 18}, "mean_difference": 1.47, "mean_absolute_difference_as_percent_of_the_mean_size": 218.6, "mean_absolute_difference_in_changes_between_members_as_percent_of_their_mean_size": 19.7}, "HISS against r²SCAN": {"on_each_member's_sign": {"agree": 16, "disagree": 0}, "on_each_pair's_order": {"agree": 97, "disagree": 2, "too_close_to_tell": 21}, "mean_difference": 1.39, "mean_absolute_difference_as_percent_of_the_mean_size": 205.9, "mean_absolute_difference_in_changes_between_members_as_percent_of_their_mean_size": 39.9}, "HSE06, relaxed against r²SCAN": {"on_each_member's_sign": {"agree": 16, "disagree": 0}, "on_each_pair's_order": {"agree": 102, "disagree": 0, "too_close_to_tell": 18}, "mean_difference": 0.949, "mean_absolute_difference_as_percent_of_the_mean_size": 140.9, "mean_absolute_difference_in_changes_between_members_as_percent_of_their_mean_size": 19.6}}}, {"quantity": "the level (+1/0) over the valence edge, in eV", "methods_and_checks": ["Plane-wave PAW DFT in our DFT code, in periodic amorphous cells of about 72 metal atoms that a learned potential quenched and r²SCAN relaxed. r²SCAN found the structures, and the hybrids are single points there. DD-PBE0 has 1/ε∞ of exact exchange, and HISS is a double range-separated hybrid. Each site is an O that was chosen at random, apart from its cell's others. \"HSE06, relaxed\" is no single point, but has each structure converged again in HSE06. At each charge DFT relaxed starting structures about the site. Where a first round of those gave a form of the wanted sort, with an even number of electrons, a learned potential proposed more. The lowest form of that sort was taken, which needn't be the lowest in the cell. Where hops were searched, it then settled, step by step, into any lower minimum that it reaches with its charge kept, either over less than 0.2 eV or, if that minimum is no hop away, by a way no higher than its lowest hop. The film wasn't annealed about it. At −1 it's the ion N³⁻ at the chosen O's site, or within 2.5 Å of it. At 0 that N has one hole, and at +1 it's bonded to a neighbouring O, wherever the two then lie. A lone N with two holes, or one that is bonded to several O, wasn't searched. A single hole counts as trapped if two atoms have at least 0.45 of its spin in r²SCAN, by Hirshfeld's moments. r²SCAN tends to spread a hole, and to distort the film too little about it. It may find none where a hybrid would, and the hybrids' single points may bind one too weakly. That, or a missed form, would make the correlation energy U too low. A formation energy has the Fermi level at the same method's conduction edge, counts N from ½N₂ and O from ½O₂ at rest, and has Kumagai and Oba's correction for a charge's images. A level (q/q′) is the Fermi level at which those charges' lowest forms tie. Unless they say otherwise, levels are counted from the same method's conduction edge in the perfect cell, with its atoms at rest, so a positive one is in the band. The valence edge is that cell's highest filled level, and a level under it means that the holes would rather be in the band. Two charges' forms may lie at different places, and what is calculated from both then includes the energy of that move. A site that has no such form, as one that traps nothing, has no value. At 30 sites of ten such defects in three compositions, r²SCAN's search was repeated with up to twice the starts and other random shakes. Of their 55 forms, 51 kept their energy within 0.05 eV. The other four differed by 0.3 to 0.5 eV (20 to 35% of r²SCAN's mean gap), two each way, so a search can miss a lower form. In cells four times as large, relaxed again in r²SCAN at the lower cutoff and with no new search, 55 formation energies moved by 0.13 eV, and 39 levels by 0.12 (root mean squares; both about 9% of that gap). Those of charged added O, of two holes and of two trapped electrons moved by up to 0.5. At the same structures, 16 r²SCAN levels differed in VASP by 0.04 eV, and 47 formation energies by 0.08 (root mean squares; 3 and 6% of that gap). From each method's conduction edge, 27 two-electron levels of added O, and of N, F or Cl in an O's place, lay on average 0.60 eV higher in r²SCAN than in the RPA with G₀W₀'s edge, and 0.42 higher in HSE06 (20 and 14% of G₀W₀'s gap). DD-PBE0's and HISS's differed from the RPA's by 2 and 4% of it (root mean squares). No energy or level of this defect in an amorphous film was compared with a measurement, so those and their trends with composition are unchecked. In crystals, the enthalpies of making Zn₃N₂, GaN and InN from their metals' oxides and N₂, with O₂ given off, were compared with measured ones, at 298 K and with r²SCAN's harmonic modes. HSE06's were 8% too low (0.39 eV for each N; a root mean square), which misses our bar of 0.2 eV, DD-PBE0's 8%, r²SCAN's 6% and HISS's 3%. HSE06's changes between metals were off by 22% of the measured changes, within our bar of 50%. In crystalline ZnO, the (0/−1) level's depth under the conduction edge was compared with a measured optical threshold. HSE06's was 45% too shallow (0.95 eV), which misses our bar of 0.3 eV, r²SCAN's 72%, DD-PBE0's 30% and HISS's 27%, though a threshold can overstate a level's depth. There HSE06 puts most of the neutral form's hole on N, as is observed. The level's change between oxides is unchecked. HSE06's gap of amorphous InGaZnO₄ is 21% under measured ones, and DD-PBE0's and HISS's are 8 to 9% over."], "members": [{"member": "cell 1, site 118 (In2GaZn)", "r²SCAN": 0.26, "HSE06": 1.41, "DD-PBE0": 1.96, "HISS": 1.83, "HSE06, relaxed": 1.45}, {"member": "cell 1, site 146 (InGaZn2)", "r²SCAN": 0.75, "HSE06": 1.82, "DD-PBE0": 2.39, "HISS": 2.34, "HSE06, relaxed": 1.85}, {"member": "cell 2, site 133 (InGaZn2)", "r²SCAN": 0.79, "HSE06": 1.94, "DD-PBE0": 2.48, "HISS": 2.21, "HSE06, relaxed": 1.93}, {"member": "cell 2, site 146 (InGaZn2)", "r²SCAN": 0.19, "HSE06": 1.25, "DD-PBE0": 1.77, "HISS": 1.49, "HSE06, relaxed": 1.22}, {"member": "cell 3, site 101 (In2Ga)", "r²SCAN": 0.38, "HSE06": 1.35, "DD-PBE0": 1.87, "HISS": 1.68, "HSE06, relaxed": 1.4}, {"member": "cell 3, site 167 (In2Zn2)", "r²SCAN": 0.95, "HSE06": 1.93, "DD-PBE0": 2.42, "HISS": 2.04, "HSE06, relaxed": 1.99}, {"member": "cell 4, site 121 (InGa2Zn)", "note": "Its defect led to a lower form of the cell. ", "r²SCAN": 0.6, "HSE06": 1.76, "DD-PBE0": 2.27, "HISS": 2.0, "HSE06, relaxed": 1.79}, {"member": "cell 4, site 79 (InGaZn2)", "r²SCAN": -0.15, "HSE06": 1.02, "DD-PBE0": 1.54, "HISS": 1.32, "HSE06, relaxed": 1.06}, {"member": "cell 5, site 122 (In2Ga2)", "note": "Its defect led to a lower form of the cell. ", "r²SCAN": 0.27, "HSE06": 1.33, "DD-PBE0": 1.84, "HISS": 1.56, "HSE06, relaxed": 1.36}, {"member": "cell 5, site 145 (InGaZn2)", "note": "Its defect led to a lower form of the cell. Its charges' forms lie 2.6 Å apart.", "r²SCAN": 0.78, "HSE06": 1.89, "DD-PBE0": 2.42, "HISS": 2.19, "HSE06, relaxed": 1.96}, {"member": "cell 6, site 118 (In2Ga)", "r²SCAN": 1.15, "HSE06": 2.24, "DD-PBE0": 2.76, "HISS": 2.55, "HSE06, relaxed": 2.25}, {"member": "cell 6, site 80 (In2Zn)", "note": "Its charges' forms lie 2.6 Å apart.", "r²SCAN": 0.51, "HSE06": 1.51, "DD-PBE0": 2.04, "HISS": 1.89, "HSE06, relaxed": 1.54}, {"member": "cell 7, site 145 (In2GaZn)", "r²SCAN": 0.34, "HSE06": 1.36, "DD-PBE0": 1.89, "HISS": 1.64, "HSE06, relaxed": 1.42}, {"member": "cell 7, site 73 (In2Ga2)", "r²SCAN": 1.24, "HSE06": 2.36, "DD-PBE0": 2.92, "HISS": 2.87, "HSE06, relaxed": 2.4}, {"member": "cell 8, site 107 (GaZn3)", "r²SCAN": 0.92, "HSE06": 1.97, "DD-PBE0": 2.5, "HISS": 2.32, "HSE06, relaxed": 1.97}, {"member": "cell 8, site 125 (InZn3)", "r²SCAN": 0.57, "HSE06": 1.64, "DD-PBE0": 2.2, "HISS": 2.13, "HSE06, relaxed": 1.66}], "agreement": {"margin": 0.05, "all methods": {"on_each_member's_sign": {"agree": 15, "disagree": 1}, "on_each_pair's_order": {"agree": 101, "disagree": 9, "too_close_to_tell": 10}}, "HSE06 against r²SCAN": {"on_each_member's_sign": {"agree": 15, "disagree": 1}, "on_each_pair's_order": {"agree": 106, "disagree": 1, "too_close_to_tell": 13}, "mean_difference": 1.08, "mean_absolute_difference_as_percent_of_the_mean_size": 174.9, "mean_absolute_difference_in_changes_between_members_as_percent_of_their_mean_size": 17.1}, "DD-PBE0 against r²SCAN": {"on_each_member's_sign": {"agree": 15, "disagree": 1}, "on_each_pair's_order": {"agree": 105, "disagree": 3, "too_close_to_tell": 12}, "mean_difference": 1.61, "mean_absolute_difference_as_percent_of_the_mean_size": 261.1, "mean_absolute_difference_in_changes_between_members_as_percent_of_their_mean_size": 19.3}, "HISS against r²SCAN": {"on_each_member's_sign": {"agree": 15, "disagree": 1}, "on_each_pair's_order": {"agree": 105, "disagree": 6, "too_close_to_tell": 9}, "mean_difference": 1.41, "mean_absolute_difference_as_percent_of_the_mean_size": 228.5, "mean_absolute_difference_in_changes_between_members_as_percent_of_their_mean_size": 35.6}, "HSE06, relaxed against r²SCAN": {"on_each_member's_sign": {"agree": 15, "disagree": 1}, "on_each_pair's_order": {"agree": 107, "disagree": 0, "too_close_to_tell": 13}, "mean_difference": 1.11, "mean_absolute_difference_as_percent_of_the_mean_size": 179.7, "mean_absolute_difference_in_changes_between_members_as_percent_of_their_mean_size": 17.2}}}, {"quantity": "the level (0/−1) over the valence edge, in eV", "methods_and_checks": ["Plane-wave PAW DFT in our DFT code, in periodic amorphous cells of about 72 metal atoms that a learned potential quenched and r²SCAN relaxed. r²SCAN found the structures, and the hybrids are single points there. DD-PBE0 has 1/ε∞ of exact exchange, and HISS is a double range-separated hybrid. Each site is an O that was chosen at random, apart from its cell's others. \"HSE06, relaxed\" is no single point, but has each structure converged again in HSE06. At each charge DFT relaxed starting structures about the site. Where a first round of those gave a form of the wanted sort, with an even number of electrons, a learned potential proposed more. The lowest form of that sort was taken, which needn't be the lowest in the cell. Where hops were searched, it then settled, step by step, into any lower minimum that it reaches with its charge kept, either over less than 0.2 eV or, if that minimum is no hop away, by a way no higher than its lowest hop. The film wasn't annealed about it. At −1 it's the ion N³⁻ at the chosen O's site, or within 2.5 Å of it. At 0 that N has one hole, and at +1 it's bonded to a neighbouring O, wherever the two then lie. A lone N with two holes, or one that is bonded to several O, wasn't searched. A single hole counts as trapped if two atoms have at least 0.45 of its spin in r²SCAN, by Hirshfeld's moments. r²SCAN tends to spread a hole, and to distort the film too little about it. It may find none where a hybrid would, and the hybrids' single points may bind one too weakly. That, or a missed form, would make the correlation energy U too low. A formation energy has the Fermi level at the same method's conduction edge, counts N from ½N₂ and O from ½O₂ at rest, and has Kumagai and Oba's correction for a charge's images. A level (q/q′) is the Fermi level at which those charges' lowest forms tie. Unless they say otherwise, levels are counted from the same method's conduction edge in the perfect cell, with its atoms at rest, so a positive one is in the band. The valence edge is that cell's highest filled level, and a level under it means that the holes would rather be in the band. Two charges' forms may lie at different places, and what is calculated from both then includes the energy of that move. A site that has no such form, as one that traps nothing, has no value. At 30 sites of ten such defects in three compositions, r²SCAN's search was repeated with up to twice the starts and other random shakes. Of their 55 forms, 51 kept their energy within 0.05 eV. The other four differed by 0.3 to 0.5 eV (20 to 35% of r²SCAN's mean gap), two each way, so a search can miss a lower form. In cells four times as large, relaxed again in r²SCAN at the lower cutoff and with no new search, 55 formation energies moved by 0.13 eV, and 39 levels by 0.12 (root mean squares; both about 9% of that gap). Those of charged added O, of two holes and of two trapped electrons moved by up to 0.5. At the same structures, 16 r²SCAN levels differed in VASP by 0.04 eV, and 47 formation energies by 0.08 (root mean squares; 3 and 6% of that gap). From each method's conduction edge, 27 two-electron levels of added O, and of N, F or Cl in an O's place, lay on average 0.60 eV higher in r²SCAN than in the RPA with G₀W₀'s edge, and 0.42 higher in HSE06 (20 and 14% of G₀W₀'s gap). DD-PBE0's and HISS's differed from the RPA's by 2 and 4% of it (root mean squares). No energy or level of this defect in an amorphous film was compared with a measurement, so those and their trends with composition are unchecked. In crystals, the enthalpies of making Zn₃N₂, GaN and InN from their metals' oxides and N₂, with O₂ given off, were compared with measured ones, at 298 K and with r²SCAN's harmonic modes. HSE06's were 8% too low (0.39 eV for each N; a root mean square), which misses our bar of 0.2 eV, DD-PBE0's 8%, r²SCAN's 6% and HISS's 3%. HSE06's changes between metals were off by 22% of the measured changes, within our bar of 50%. In crystalline ZnO, the (0/−1) level's depth under the conduction edge was compared with a measured optical threshold. HSE06's was 45% too shallow (0.95 eV), which misses our bar of 0.3 eV, r²SCAN's 72%, DD-PBE0's 30% and HISS's 27%, though a threshold can overstate a level's depth. There HSE06 puts most of the neutral form's hole on N, as is observed. The level's change between oxides is unchecked. HSE06's gap of amorphous InGaZnO₄ is 21% under measured ones, and DD-PBE0's and HISS's are 8 to 9% over."], "members": [{"member": "cell 1, site 118 (In2GaZn)", "r²SCAN": 0.73, "HSE06": 1.39, "DD-PBE0": 1.94, "HISS": 1.93, "HSE06, relaxed": 1.42}, {"member": "cell 1, site 146 (InGaZn2)", "r²SCAN": 1.04, "HSE06": 1.79, "DD-PBE0": 2.37, "HISS": 2.42, "HSE06, relaxed": 1.8}, {"member": "cell 2, site 133 (InGaZn2)", "r²SCAN": 0.24, "HSE06": 0.9, "DD-PBE0": 1.44, "HISS": 1.38, "HSE06, relaxed": 0.93}, {"member": "cell 2, site 146 (InGaZn2)", "r²SCAN": 0.77, "HSE06": 1.48, "DD-PBE0": 2.04, "HISS": 2.04, "HSE06, relaxed": 1.49}, {"member": "cell 3, site 101 (In2Ga)", "r²SCAN": 1.05, "HSE06": 1.89, "DD-PBE0": 2.48, "HISS": 2.55, "HSE06, relaxed": 1.93}, {"member": "cell 3, site 167 (In2Zn2)", "r²SCAN": 0.67, "HSE06": 1.33, "DD-PBE0": 1.88, "HISS": 1.85, "HSE06, relaxed": 1.38}, {"member": "cell 4, site 121 (InGa2Zn)", "note": "Its defect led to a lower form of the cell. ", "r²SCAN": 0.61, "HSE06": 1.35, "DD-PBE0": 1.9, "HISS": 1.8, "HSE06, relaxed": 1.4}, {"member": "cell 4, site 79 (InGaZn2)", "r²SCAN": 0.49, "HSE06": 1.23, "DD-PBE0": 1.79, "HISS": 1.75, "HSE06, relaxed": 1.27}, {"member": "cell 5, site 122 (In2Ga2)", "note": "Its defect led to a lower form of the cell. ", "r²SCAN": 0.29, "HSE06": 1.19, "DD-PBE0": 1.79, "HISS": 1.84, "HSE06, relaxed": 1.2}, {"member": "cell 5, site 145 (InGaZn2)", "note": "Its defect led to a lower form of the cell.", "r²SCAN": 0.98, "HSE06": 1.82, "DD-PBE0": 2.42, "HISS": 2.52, "HSE06, relaxed": 1.86}, {"member": "cell 6, site 118 (In2Ga)", "r²SCAN": 0.66, "HSE06": 1.48, "DD-PBE0": 2.06, "HISS": 2.14, "HSE06, relaxed": 1.51}, {"member": "cell 6, site 80 (In2Zn)", "r²SCAN": 1.65, "HSE06": 2.54, "DD-PBE0": 3.15, "HISS": 3.32, "HSE06, relaxed": 2.56}, {"member": "cell 7, site 145 (In2GaZn)", "r²SCAN": 0.65, "HSE06": 1.46, "DD-PBE0": 2.04, "HISS": 2.08, "HSE06, relaxed": 1.49}, {"member": "cell 7, site 73 (In2Ga2)", "r²SCAN": 0.84, "HSE06": 1.68, "DD-PBE0": 2.27, "HISS": 2.36, "HSE06, relaxed": 1.7}, {"member": "cell 8, site 107 (GaZn3)", "r²SCAN": 0.87, "HSE06": 1.52, "DD-PBE0": 2.07, "HISS": 2.08, "HSE06, relaxed": 1.53}, {"member": "cell 8, site 125 (InZn3)", "r²SCAN": 0.49, "HSE06": 1.2, "DD-PBE0": 1.77, "HISS": 1.8, "HSE06, relaxed": 1.2}], "agreement": {"margin": 0.05, "all methods": {"on_each_member's_sign": {"agree": 16, "disagree": 0}, "on_each_pair's_order": {"agree": 91, "disagree": 6, "too_close_to_tell": 23}}, "HSE06 against r²SCAN": {"on_each_member's_sign": {"agree": 16, "disagree": 0}, "on_each_pair's_order": {"agree": 99, "disagree": 2, "too_close_to_tell": 19}, "mean_difference": 0.764, "mean_absolute_difference_as_percent_of_the_mean_size": 101.6, "mean_absolute_difference_in_changes_between_members_as_percent_of_their_mean_size": 26.9}, "DD-PBE0 against r²SCAN": {"on_each_member's_sign": {"agree": 16, "disagree": 0}, "on_each_pair's_order": {"agree": 98, "disagree": 2, "too_close_to_tell": 20}, "mean_difference": 1.34, "mean_absolute_difference_as_percent_of_the_mean_size": 177.7, "mean_absolute_difference_in_changes_between_members_as_percent_of_their_mean_size": 33.5}, "HISS against r²SCAN": {"on_each_member's_sign": {"agree": 16, "disagree": 0}, "on_each_pair's_order": {"agree": 93, "disagree": 6, "too_close_to_tell": 21}, "mean_difference": 1.36, "mean_absolute_difference_as_percent_of_the_mean_size": 181.5, "mean_absolute_difference_in_changes_between_members_as_percent_of_their_mean_size": 51.9}, "HSE06, relaxed against r²SCAN": {"on_each_member's_sign": {"agree": 16, "disagree": 0}, "on_each_pair's_order": {"agree": 98, "disagree": 3, "too_close_to_tell": 19}, "mean_difference": 0.79, "mean_absolute_difference_as_percent_of_the_mean_size": 105.1, "mean_absolute_difference_in_changes_between_members_as_percent_of_their_mean_size": 27.3}}}, {"quantity": "the correlation energy U, which is the second electron's level less the first's, in eV", "methods_and_checks": ["Plane-wave PAW DFT in our DFT code, in periodic amorphous cells of about 72 metal atoms that a learned potential quenched and r²SCAN relaxed. r²SCAN found the structures, and the hybrids are single points there. DD-PBE0 has 1/ε∞ of exact exchange, and HISS is a double range-separated hybrid. Each site is an O that was chosen at random, apart from its cell's others. \"HSE06, relaxed\" is no single point, but has each structure converged again in HSE06. At each charge DFT relaxed starting structures about the site. Where a first round of those gave a form of the wanted sort, with an even number of electrons, a learned potential proposed more. The lowest form of that sort was taken, which needn't be the lowest in the cell. Where hops were searched, it then settled, step by step, into any lower minimum that it reaches with its charge kept, either over less than 0.2 eV or, if that minimum is no hop away, by a way no higher than its lowest hop. The film wasn't annealed about it. At −1 it's the ion N³⁻ at the chosen O's site, or within 2.5 Å of it. At 0 that N has one hole, and at +1 it's bonded to a neighbouring O, wherever the two then lie. A lone N with two holes, or one that is bonded to several O, wasn't searched. A single hole counts as trapped if two atoms have at least 0.45 of its spin in r²SCAN, by Hirshfeld's moments. r²SCAN tends to spread a hole, and to distort the film too little about it. It may find none where a hybrid would, and the hybrids' single points may bind one too weakly. That, or a missed form, would make the correlation energy U too low. A formation energy has the Fermi level at the same method's conduction edge, counts N from ½N₂ and O from ½O₂ at rest, and has Kumagai and Oba's correction for a charge's images. A level (q/q′) is the Fermi level at which those charges' lowest forms tie. Unless they say otherwise, levels are counted from the same method's conduction edge in the perfect cell, with its atoms at rest, so a positive one is in the band. The valence edge is that cell's highest filled level, and a level under it means that the holes would rather be in the band. Two charges' forms may lie at different places, and what is calculated from both then includes the energy of that move. A site that has no such form, as one that traps nothing, has no value. At 30 sites of ten such defects in three compositions, r²SCAN's search was repeated with up to twice the starts and other random shakes. Of their 55 forms, 51 kept their energy within 0.05 eV. The other four differed by 0.3 to 0.5 eV (20 to 35% of r²SCAN's mean gap), two each way, so a search can miss a lower form. In cells four times as large, relaxed again in r²SCAN at the lower cutoff and with no new search, 55 formation energies moved by 0.13 eV, and 39 levels by 0.12 (root mean squares; both about 9% of that gap). Those of charged added O, of two holes and of two trapped electrons moved by up to 0.5. At the same structures, 16 r²SCAN levels differed in VASP by 0.04 eV, and 47 formation energies by 0.08 (root mean squares; 3 and 6% of that gap). From each method's conduction edge, 27 two-electron levels of added O, and of N, F or Cl in an O's place, lay on average 0.60 eV higher in r²SCAN than in the RPA with G₀W₀'s edge, and 0.42 higher in HSE06 (20 and 14% of G₀W₀'s gap). DD-PBE0's and HISS's differed from the RPA's by 2 and 4% of it (root mean squares). No energy or level of this defect in an amorphous film was compared with a measurement, so those and their trends with composition are unchecked. In crystals, the enthalpies of making Zn₃N₂, GaN and InN from their metals' oxides and N₂, with O₂ given off, were compared with measured ones, at 298 K and with r²SCAN's harmonic modes. HSE06's were 8% too low (0.39 eV for each N; a root mean square), which misses our bar of 0.2 eV, DD-PBE0's 8%, r²SCAN's 6% and HISS's 3%. HSE06's changes between metals were off by 22% of the measured changes, within our bar of 50%. In crystalline ZnO, the (0/−1) level's depth under the conduction edge was compared with a measured optical threshold. HSE06's was 45% too shallow (0.95 eV), which misses our bar of 0.3 eV, r²SCAN's 72%, DD-PBE0's 30% and HISS's 27%, though a threshold can overstate a level's depth. There HSE06 puts most of the neutral form's hole on N, as is observed. The level's change between oxides is unchecked. HSE06's gap of amorphous InGaZnO₄ is 21% under measured ones, and DD-PBE0's and HISS's are 8 to 9% over."], "members": [{"member": "cell 1, site 118 (In2GaZn)", "r²SCAN": 0.46, "HSE06": -0.03, "DD-PBE0": -0.02, "HISS": 0.11, "HSE06, relaxed": -0.03}, {"member": "cell 1, site 146 (InGaZn2)", "r²SCAN": 0.29, "HSE06": -0.04, "DD-PBE0": -0.02, "HISS": 0.08, "HSE06, relaxed": -0.05}, {"member": "cell 2, site 133 (InGaZn2)", "r²SCAN": -0.55, "HSE06": -1.04, "DD-PBE0": -1.04, "HISS": -0.83, "HSE06, relaxed": -1.0}, {"member": "cell 2, site 146 (InGaZn2)", "r²SCAN": 0.58, "HSE06": 0.22, "DD-PBE0": 0.27, "HISS": 0.55, "HSE06, relaxed": 0.27}, {"member": "cell 3, site 101 (In2Ga)", "r²SCAN": 0.67, "HSE06": 0.54, "DD-PBE0": 0.61, "HISS": 0.87, "HSE06, relaxed": 0.53}, {"member": "cell 3, site 167 (In2Zn2)", "r²SCAN": -0.29, "HSE06": -0.6, "DD-PBE0": -0.53, "HISS": -0.19, "HSE06, relaxed": -0.61}, {"member": "cell 4, site 121 (InGa2Zn)", "note": "Its defect led to a lower form of the cell. ", "r²SCAN": 0.0, "HSE06": -0.41, "DD-PBE0": -0.37, "HISS": -0.2, "HSE06, relaxed": -0.39}, {"member": "cell 4, site 79 (InGaZn2)", "r²SCAN": 0.64, "HSE06": 0.21, "DD-PBE0": 0.25, "HISS": 0.43, "HSE06, relaxed": 0.21}, {"member": "cell 5, site 122 (In2Ga2)", "note": "Its defect led to a lower form of the cell. ", "r²SCAN": 0.02, "HSE06": -0.14, "DD-PBE0": -0.05, "HISS": 0.28, "HSE06, relaxed": -0.15}, {"member": "cell 5, site 145 (InGaZn2)", "note": "Its defect led to a lower form of the cell. Its charges' forms lie up to 2.6 Å apart.", "r²SCAN": 0.2, "HSE06": -0.06, "DD-PBE0": 0.0, "HISS": 0.32, "HSE06, relaxed": -0.1}, {"member": "cell 6, site 118 (In2Ga)", "r²SCAN": -0.5, "HSE06": -0.76, "DD-PBE0": -0.7, "HISS": -0.41, "HSE06, relaxed": -0.74}, {"member": "cell 6, site 80 (In2Zn)", "note": "Its charges' forms lie up to 2.6 Å apart.", "r²SCAN": 1.14, "HSE06": 1.03, "DD-PBE0": 1.11, "HISS": 1.43, "HSE06, relaxed": 1.02}, {"member": "cell 7, site 145 (In2GaZn)", "r²SCAN": 0.31, "HSE06": 0.1, "DD-PBE0": 0.15, "HISS": 0.44, "HSE06, relaxed": 0.06}, {"member": "cell 7, site 73 (In2Ga2)", "r²SCAN": -0.41, "HSE06": -0.68, "DD-PBE0": -0.65, "HISS": -0.52, "HSE06, relaxed": -0.69}, {"member": "cell 8, site 107 (GaZn3)", "r²SCAN": -0.04, "HSE06": -0.45, "DD-PBE0": -0.44, "HISS": -0.25, "HSE06, relaxed": -0.44}, {"member": "cell 8, site 125 (InZn3)", "r²SCAN": -0.08, "HSE06": -0.45, "DD-PBE0": -0.43, "HISS": -0.33, "HSE06, relaxed": -0.46}], "agreement": {"margin": 0.05, "all methods": {"on_each_member's_sign": {"agree": 10, "disagree": 2, "too_close_to_tell": 4}, "on_each_pair's_order": {"agree": 100, "disagree": 9, "too_close_to_tell": 11}}, "HSE06 against r²SCAN": {"on_each_member's_sign": {"agree": 10, "disagree": 1, "too_close_to_tell": 5}, "on_each_pair's_order": {"agree": 108, "disagree": 1, "too_close_to_tell": 11}, "mean_difference": -0.312, "mean_absolute_difference_as_percent_of_the_mean_size": 80.9, "mean_absolute_difference_in_changes_between_members_as_percent_of_their_mean_size": 25.6}, "DD-PBE0 against r²SCAN": {"on_each_member's_sign": {"agree": 10, "disagree": 0, "too_close_to_tell": 6}, "on_each_pair's_order": {"agree": 105, "disagree": 1, "too_close_to_tell": 14}, "mean_difference": -0.269, "mean_absolute_difference_as_percent_of_the_mean_size": 69.6, "mean_absolute_difference_in_changes_between_members_as_percent_of_their_mean_size": 30.5}, "HISS against r²SCAN": {"on_each_member's_sign": {"agree": 13, "disagree": 0, "too_close_to_tell": 3}, "on_each_pair's_order": {"agree": 101, "disagree": 9, "too_close_to_tell": 10}, "mean_difference": -0.0412, "mean_absolute_difference_as_percent_of_the_mean_size": 49.2, "mean_absolute_difference_in_changes_between_members_as_percent_of_their_mean_size": 44.3}, "HSE06, relaxed against r²SCAN": {"on_each_member's_sign": {"agree": 10, "disagree": 1, "too_close_to_tell": 5}, "on_each_pair's_order": {"agree": 108, "disagree": 2, "too_close_to_tell": 10}, "mean_difference": -0.313, "mean_absolute_difference_as_percent_of_the_mean_size": 81.1, "mean_absolute_difference_in_changes_between_members_as_percent_of_their_mean_size": 23.3}}}, {"quantity": "the formation energy at charge +1, in eV", "methods_and_checks": ["Plane-wave PAW DFT in our DFT code, in periodic amorphous cells of about 72 metal atoms that a learned potential quenched and r²SCAN relaxed. r²SCAN found the structures, and the hybrids are single points there. DD-PBE0 has 1/ε∞ of exact exchange, and HISS is a double range-separated hybrid. Each site is an O that was chosen at random, apart from its cell's others. \"HSE06, relaxed\" is no single point, but has each structure converged again in HSE06. At each charge DFT relaxed starting structures about the site. Where a first round of those gave a form of the wanted sort, with an even number of electrons, a learned potential proposed more. The lowest form of that sort was taken, which needn't be the lowest in the cell. Where hops were searched, it then settled, step by step, into any lower minimum that it reaches with its charge kept, either over less than 0.2 eV or, if that minimum is no hop away, by a way no higher than its lowest hop. The film wasn't annealed about it. At −1 it's the ion N³⁻ at the chosen O's site, or within 2.5 Å of it. At 0 that N has one hole, and at +1 it's bonded to a neighbouring O, wherever the two then lie. A lone N with two holes, or one that is bonded to several O, wasn't searched. A single hole counts as trapped if two atoms have at least 0.45 of its spin in r²SCAN, by Hirshfeld's moments. r²SCAN tends to spread a hole, and to distort the film too little about it. It may find none where a hybrid would, and the hybrids' single points may bind one too weakly. That, or a missed form, would make the correlation energy U too low. A formation energy has the Fermi level at the same method's conduction edge, counts N from ½N₂ and O from ½O₂ at rest, and has Kumagai and Oba's correction for a charge's images. A level (q/q′) is the Fermi level at which those charges' lowest forms tie. Unless they say otherwise, levels are counted from the same method's conduction edge in the perfect cell, with its atoms at rest, so a positive one is in the band. The valence edge is that cell's highest filled level, and a level under it means that the holes would rather be in the band. Two charges' forms may lie at different places, and what is calculated from both then includes the energy of that move. A site that has no such form, as one that traps nothing, has no value. At 30 sites of ten such defects in three compositions, r²SCAN's search was repeated with up to twice the starts and other random shakes. Of their 55 forms, 51 kept their energy within 0.05 eV. The other four differed by 0.3 to 0.5 eV (20 to 35% of r²SCAN's mean gap), two each way, so a search can miss a lower form. In cells four times as large, relaxed again in r²SCAN at the lower cutoff and with no new search, 55 formation energies moved by 0.13 eV, and 39 levels by 0.12 (root mean squares; both about 9% of that gap). Those of charged added O, of two holes and of two trapped electrons moved by up to 0.5. At the same structures, 16 r²SCAN levels differed in VASP by 0.04 eV, and 47 formation energies by 0.08 (root mean squares; 3 and 6% of that gap). From each method's conduction edge, 27 two-electron levels of added O, and of N, F or Cl in an O's place, lay on average 0.60 eV higher in r²SCAN than in the RPA with G₀W₀'s edge, and 0.42 higher in HSE06 (20 and 14% of G₀W₀'s gap). DD-PBE0's and HISS's differed from the RPA's by 2 and 4% of it (root mean squares). No energy or level of this defect in an amorphous film was compared with a measurement, so those and their trends with composition are unchecked. In crystals, the enthalpies of making Zn₃N₂, GaN and InN from their metals' oxides and N₂, with O₂ given off, were compared with measured ones, at 298 K and with r²SCAN's harmonic modes. HSE06's were 8% too low (0.39 eV for each N; a root mean square), which misses our bar of 0.2 eV, DD-PBE0's 8%, r²SCAN's 6% and HISS's 3%. HSE06's changes between metals were off by 22% of the measured changes, within our bar of 50%. In crystalline ZnO, the (0/−1) level's depth under the conduction edge was compared with a measured optical threshold. HSE06's was 45% too shallow (0.95 eV), which misses our bar of 0.3 eV, r²SCAN's 72%, DD-PBE0's 30% and HISS's 27%, though a threshold can overstate a level's depth. There HSE06 puts most of the neutral form's hole on N, as is observed. The level's change between oxides is unchecked. HSE06's gap of amorphous InGaZnO₄ is 21% under measured ones, and DD-PBE0's and HISS's are 8 to 9% over."], "members": [{"member": "cell 1, site 118 (In2GaZn)", "r²SCAN": 6.14, "HSE06": 6.28, "DD-PBE0": 6.76, "HISS": 7.0, "HSE06, relaxed": 6.28}, {"member": "cell 1, site 146 (InGaZn2)", "r²SCAN": 5.42, "HSE06": 5.57, "DD-PBE0": 6.02, "HISS": 6.12, "HSE06, relaxed": 5.59}, {"member": "cell 2, site 133 (InGaZn2)", "r²SCAN": 5.24, "HSE06": 5.52, "DD-PBE0": 6.03, "HISS": 6.47, "HSE06, relaxed": 5.5}, {"member": "cell 2, site 146 (InGaZn2)", "r²SCAN": 5.79, "HSE06": 6.0, "DD-PBE0": 6.49, "HISS": 6.8, "HSE06, relaxed": 6.01}, {"member": "cell 3, site 101 (In2Ga)", "r²SCAN": 5.32, "HSE06": 5.48, "DD-PBE0": 5.93, "HISS": 6.08, "HSE06, relaxed": 5.51}, {"member": "cell 3, site 167 (In2Zn2)", "r²SCAN": 5.14, "HSE06": 5.37, "DD-PBE0": 5.86, "HISS": 6.18, "HSE06, relaxed": 5.38}, {"member": "cell 4, site 121 (InGa2Zn)", "note": "Its defect led to a lower form of the cell. ", "r²SCAN": 5.06, "HSE06": 5.04, "DD-PBE0": 5.49, "HISS": 5.59, "HSE06, relaxed": 5.06}, {"member": "cell 4, site 79 (InGaZn2)", "r²SCAN": 6.15, "HSE06": 6.28, "DD-PBE0": 6.76, "HISS": 7.01, "HSE06, relaxed": 6.29}, {"member": "cell 5, site 122 (In2Ga2)", "note": "Its defect led to a lower form of the cell. ", "r²SCAN": 5.68, "HSE06": 5.82, "DD-PBE0": 6.29, "HISS": 6.52, "HSE06, relaxed": 5.84}, {"member": "cell 5, site 145 (InGaZn2)", "note": "Its defect led to a lower form of the cell.", "r²SCAN": 4.66, "HSE06": 4.72, "DD-PBE0": 5.15, "HISS": 5.26, "HSE06, relaxed": 4.75}, {"member": "cell 6, site 118 (In2Ga)", "r²SCAN": 4.64, "HSE06": 4.76, "DD-PBE0": 5.23, "HISS": 5.46, "HSE06, relaxed": 4.8}, {"member": "cell 6, site 80 (In2Zn)", "r²SCAN": 5.4, "HSE06": 5.57, "DD-PBE0": 6.03, "HISS": 6.2, "HSE06, relaxed": 5.61}, {"member": "cell 7, site 145 (In2GaZn)", "r²SCAN": 5.76, "HSE06": 5.93, "DD-PBE0": 6.38, "HISS": 6.63, "HSE06, relaxed": 5.92}, {"member": "cell 7, site 73 (In2Ga2)", "r²SCAN": 5.15, "HSE06": 5.18, "DD-PBE0": 5.6, "HISS": 5.62, "HSE06, relaxed": 5.2}, {"member": "cell 8, site 107 (GaZn3)", "r²SCAN": 5.16, "HSE06": 5.39, "DD-PBE0": 5.87, "HISS": 6.14, "HSE06, relaxed": 5.41}, {"member": "cell 8, site 125 (InZn3)", "r²SCAN": 5.18, "HSE06": 5.34, "DD-PBE0": 5.79, "HISS": 5.9, "HSE06, relaxed": 5.35}], "agreement": {"margin": 0.05, "all methods": {"on_each_member's_sign": {"agree": 16, "disagree": 0}, "on_each_pair's_order": {"agree": 99, "disagree": 6, "too_close_to_tell": 15}}, "HSE06 against r²SCAN": {"on_each_member's_sign": {"agree": 16, "disagree": 0}, "on_each_pair's_order": {"agree": 107, "disagree": 0, "too_close_to_tell": 13}, "mean_difference": 0.148, "mean_absolute_difference_as_percent_of_the_mean_size": 2.8, "mean_absolute_difference_in_changes_between_members_as_percent_of_their_mean_size": 16.8}, "DD-PBE0 against r²SCAN": {"on_each_member's_sign": {"agree": 16, "disagree": 0}, "on_each_pair's_order": {"agree": 107, "disagree": 1, "too_close_to_tell": 12}, "mean_difference": 0.612, "mean_absolute_difference_as_percent_of_the_mean_size": 11.4, "mean_absolute_difference_in_changes_between_members_as_percent_of_their_mean_size": 20.6}, "HISS against r²SCAN": {"on_each_member's_sign": {"agree": 16, "disagree": 0}, "on_each_pair's_order": {"agree": 99, "disagree": 6, "too_close_to_tell": 15}, "mean_difference": 0.818, "mean_absolute_difference_as_percent_of_the_mean_size": 15.2, "mean_absolute_difference_in_changes_between_members_as_percent_of_their_mean_size": 43.8}, "HSE06, relaxed against r²SCAN": {"on_each_member's_sign": {"agree": 16, "disagree": 0}, "on_each_pair's_order": {"agree": 109, "disagree": 0, "too_close_to_tell": 11}, "mean_difference": 0.163, "mean_absolute_difference_as_percent_of_the_mean_size": 3.0, "mean_absolute_difference_in_changes_between_members_as_percent_of_their_mean_size": 15.6}}}, {"quantity": "the formation energy at charge 0, in eV", "methods_and_checks": ["Plane-wave PAW DFT in our DFT code, in periodic amorphous cells of about 72 metal atoms that a learned potential quenched and r²SCAN relaxed. r²SCAN found the structures, and the hybrids are single points there. DD-PBE0 has 1/ε∞ of exact exchange, and HISS is a double range-separated hybrid. Each site is an O that was chosen at random, apart from its cell's others. \"HSE06, relaxed\" is no single point, but has each structure converged again in HSE06. At each charge DFT relaxed starting structures about the site. Where a first round of those gave a form of the wanted sort, with an even number of electrons, a learned potential proposed more. The lowest form of that sort was taken, which needn't be the lowest in the cell. Where hops were searched, it then settled, step by step, into any lower minimum that it reaches with its charge kept, either over less than 0.2 eV or, if that minimum is no hop away, by a way no higher than its lowest hop. The film wasn't annealed about it. At −1 it's the ion N³⁻ at the chosen O's site, or within 2.5 Å of it. At 0 that N has one hole, and at +1 it's bonded to a neighbouring O, wherever the two then lie. A lone N with two holes, or one that is bonded to several O, wasn't searched. A single hole counts as trapped if two atoms have at least 0.45 of its spin in r²SCAN, by Hirshfeld's moments. r²SCAN tends to spread a hole, and to distort the film too little about it. It may find none where a hybrid would, and the hybrids' single points may bind one too weakly. That, or a missed form, would make the correlation energy U too low. A formation energy has the Fermi level at the same method's conduction edge, counts N from ½N₂ and O from ½O₂ at rest, and has Kumagai and Oba's correction for a charge's images. A level (q/q′) is the Fermi level at which those charges' lowest forms tie. Unless they say otherwise, levels are counted from the same method's conduction edge in the perfect cell, with its atoms at rest, so a positive one is in the band. The valence edge is that cell's highest filled level, and a level under it means that the holes would rather be in the band. Two charges' forms may lie at different places, and what is calculated from both then includes the energy of that move. A site that has no such form, as one that traps nothing, has no value. At 30 sites of ten such defects in three compositions, r²SCAN's search was repeated with up to twice the starts and other random shakes. Of their 55 forms, 51 kept their energy within 0.05 eV. The other four differed by 0.3 to 0.5 eV (20 to 35% of r²SCAN's mean gap), two each way, so a search can miss a lower form. In cells four times as large, relaxed again in r²SCAN at the lower cutoff and with no new search, 55 formation energies moved by 0.13 eV, and 39 levels by 0.12 (root mean squares; both about 9% of that gap). Those of charged added O, of two holes and of two trapped electrons moved by up to 0.5. At the same structures, 16 r²SCAN levels differed in VASP by 0.04 eV, and 47 formation energies by 0.08 (root mean squares; 3 and 6% of that gap). From each method's conduction edge, 27 two-electron levels of added O, and of N, F or Cl in an O's place, lay on average 0.60 eV higher in r²SCAN than in the RPA with G₀W₀'s edge, and 0.42 higher in HSE06 (20 and 14% of G₀W₀'s gap). DD-PBE0's and HISS's differed from the RPA's by 2 and 4% of it (root mean squares). No energy or level of this defect in an amorphous film was compared with a measurement, so those and their trends with composition are unchecked. In crystals, the enthalpies of making Zn₃N₂, GaN and InN from their metals' oxides and N₂, with O₂ given off, were compared with measured ones, at 298 K and with r²SCAN's harmonic modes. HSE06's were 8% too low (0.39 eV for each N; a root mean square), which misses our bar of 0.2 eV, DD-PBE0's 8%, r²SCAN's 6% and HISS's 3%. HSE06's changes between metals were off by 22% of the measured changes, within our bar of 50%. In crystalline ZnO, the (0/−1) level's depth under the conduction edge was compared with a measured optical threshold. HSE06's was 45% too shallow (0.95 eV), which misses our bar of 0.3 eV, r²SCAN's 72%, DD-PBE0's 30% and HISS's 27%, though a threshold can overstate a level's depth. There HSE06 puts most of the neutral form's hole on N, as is observed. The level's change between oxides is unchecked. HSE06's gap of amorphous InGaZnO₄ is 21% under measured ones, and DD-PBE0's and HISS's are 8 to 9% over."], "members": [{"member": "cell 1, site 118 (In2GaZn)", "r²SCAN": 4.89, "HSE06": 5.07, "DD-PBE0": 5.11, "HISS": 5.26, "HSE06, relaxed": 5.05}, {"member": "cell 1, site 146 (InGaZn2)", "r²SCAN": 4.65, "HSE06": 4.77, "DD-PBE0": 4.79, "HISS": 4.89, "HSE06, relaxed": 4.77}, {"member": "cell 2, site 133 (InGaZn2)", "r²SCAN": 4.62, "HSE06": 4.93, "DD-PBE0": 5.01, "HISS": 5.26, "HSE06, relaxed": 4.89}, {"member": "cell 2, site 146 (InGaZn2)", "r²SCAN": 4.57, "HSE06": 4.73, "DD-PBE0": 4.76, "HISS": 4.87, "HSE06, relaxed": 4.69}, {"member": "cell 3, site 101 (In2Ga)", "r²SCAN": 4.46, "HSE06": 4.51, "DD-PBE0": 4.51, "HISS": 4.58, "HSE06, relaxed": 4.51}, {"member": "cell 3, site 167 (In2Zn2)", "r²SCAN": 4.85, "HSE06": 4.98, "DD-PBE0": 4.98, "HISS": 5.03, "HSE06, relaxed": 4.97}, {"member": "cell 4, site 121 (InGa2Zn)", "note": "Its defect led to a lower form of the cell. ", "r²SCAN": 4.51, "HSE06": 4.49, "DD-PBE0": 4.48, "HISS": 4.41, "HSE06, relaxed": 4.47}, {"member": "cell 4, site 79 (InGaZn2)", "r²SCAN": 4.77, "HSE06": 4.93, "DD-PBE0": 4.96, "HISS": 5.08, "HSE06, relaxed": 4.92}, {"member": "cell 5, site 122 (In2Ga2)", "note": "Its own metals are InGa2. Its defect led to a lower form of the cell. ", "r²SCAN": 4.77, "HSE06": 4.82, "DD-PBE0": 4.83, "HISS": 4.9, "HSE06, relaxed": 4.82}, {"member": "cell 5, site 145 (InGaZn2)", "note": "Its own metals are InZn2. Its defect led to a lower form of the cell.", "r²SCAN": 4.29, "HSE06": 4.32, "DD-PBE0": 4.31, "HISS": 4.3, "HSE06, relaxed": 4.35}, {"member": "cell 6, site 118 (In2Ga)", "r²SCAN": 4.47, "HSE06": 4.56, "DD-PBE0": 4.56, "HISS": 4.64, "HSE06, relaxed": 4.54}, {"member": "cell 6, site 80 (In2Zn)", "r²SCAN": 4.58, "HSE06": 4.64, "DD-PBE0": 4.65, "HISS": 4.72, "HSE06, relaxed": 4.64}, {"member": "cell 7, site 145 (In2GaZn)", "note": "Its own metals are In2Ga.", "r²SCAN": 4.62, "HSE06": 4.69, "DD-PBE0": 4.7, "HISS": 4.76, "HSE06, relaxed": 4.68}, {"member": "cell 7, site 73 (In2Ga2)", "note": "Its own metals are In2Ga.", "r²SCAN": 4.91, "HSE06": 4.94, "DD-PBE0": 4.94, "HISS": 4.99, "HSE06, relaxed": 4.94}, {"member": "cell 8, site 107 (GaZn3)", "r²SCAN": 4.74, "HSE06": 4.95, "DD-PBE0": 4.98, "HISS": 5.13, "HSE06, relaxed": 4.93}, {"member": "cell 8, site 125 (InZn3)", "r²SCAN": 4.41, "HSE06": 4.57, "DD-PBE0": 4.59, "HISS": 4.69, "HSE06, relaxed": 4.57}], "agreement": {"margin": 0.05, "all methods": {"on_each_member's_sign": {"agree": 16, "disagree": 0}, "on_each_pair's_order": {"agree": 86, "disagree": 9, "too_close_to_tell": 25}}, "HSE06 against r²SCAN": {"on_each_member's_sign": {"agree": 16, "disagree": 0}, "on_each_pair's_order": {"agree": 89, "disagree": 2, "too_close_to_tell": 29}, "mean_difference": 0.112, "mean_absolute_difference_as_percent_of_the_mean_size": 2.5, "mean_absolute_difference_in_changes_between_members_as_percent_of_their_mean_size": 44.9}, "DD-PBE0 against r²SCAN": {"on_each_member's_sign": {"agree": 16, "disagree": 0}, "on_each_pair's_order": {"agree": 89, "disagree": 3, "too_close_to_tell": 28}, "mean_difference": 0.128, "mean_absolute_difference_as_percent_of_the_mean_size": 2.8, "mean_absolute_difference_in_changes_between_members_as_percent_of_their_mean_size": 55.8}, "HISS against r²SCAN": {"on_each_member's_sign": {"agree": 16, "disagree": 0}, "on_each_pair's_order": {"agree": 86, "disagree": 9, "too_close_to_tell": 25}, "mean_difference": 0.213, "mean_absolute_difference_as_percent_of_the_mean_size": 4.9, "mean_absolute_difference_in_changes_between_members_as_percent_of_their_mean_size": 91.1}, "HSE06, relaxed against r²SCAN": {"on_each_member's_sign": {"agree": 16, "disagree": 0}, "on_each_pair's_order": {"agree": 91, "disagree": 2, "too_close_to_tell": 27}, "mean_difference": 0.102, "mean_absolute_difference_as_percent_of_the_mean_size": 2.3, "mean_absolute_difference_in_changes_between_members_as_percent_of_their_mean_size": 39.7}}}, {"quantity": "the formation energy at charge −1, in eV", "methods_and_checks": ["Plane-wave PAW DFT in our DFT code, in periodic amorphous cells of about 72 metal atoms that a learned potential quenched and r²SCAN relaxed. r²SCAN found the structures, and the hybrids are single points there. DD-PBE0 has 1/ε∞ of exact exchange, and HISS is a double range-separated hybrid. Each site is an O that was chosen at random, apart from its cell's others. \"HSE06, relaxed\" is no single point, but has each structure converged again in HSE06. At each charge DFT relaxed starting structures about the site. Where a first round of those gave a form of the wanted sort, with an even number of electrons, a learned potential proposed more. The lowest form of that sort was taken, which needn't be the lowest in the cell. Where hops were searched, it then settled, step by step, into any lower minimum that it reaches with its charge kept, either over less than 0.2 eV or, if that minimum is no hop away, by a way no higher than its lowest hop. The film wasn't annealed about it. At −1 it's the ion N³⁻ at the chosen O's site, or within 2.5 Å of it. At 0 that N has one hole, and at +1 it's bonded to a neighbouring O, wherever the two then lie. A lone N with two holes, or one that is bonded to several O, wasn't searched. A single hole counts as trapped if two atoms have at least 0.45 of its spin in r²SCAN, by Hirshfeld's moments. r²SCAN tends to spread a hole, and to distort the film too little about it. It may find none where a hybrid would, and the hybrids' single points may bind one too weakly. That, or a missed form, would make the correlation energy U too low. A formation energy has the Fermi level at the same method's conduction edge, counts N from ½N₂ and O from ½O₂ at rest, and has Kumagai and Oba's correction for a charge's images. A level (q/q′) is the Fermi level at which those charges' lowest forms tie. Unless they say otherwise, levels are counted from the same method's conduction edge in the perfect cell, with its atoms at rest, so a positive one is in the band. The valence edge is that cell's highest filled level, and a level under it means that the holes would rather be in the band. Two charges' forms may lie at different places, and what is calculated from both then includes the energy of that move. A site that has no such form, as one that traps nothing, has no value. At 30 sites of ten such defects in three compositions, r²SCAN's search was repeated with up to twice the starts and other random shakes. Of their 55 forms, 51 kept their energy within 0.05 eV. The other four differed by 0.3 to 0.5 eV (20 to 35% of r²SCAN's mean gap), two each way, so a search can miss a lower form. In cells four times as large, relaxed again in r²SCAN at the lower cutoff and with no new search, 55 formation energies moved by 0.13 eV, and 39 levels by 0.12 (root mean squares; both about 9% of that gap). Those of charged added O, of two holes and of two trapped electrons moved by up to 0.5. At the same structures, 16 r²SCAN levels differed in VASP by 0.04 eV, and 47 formation energies by 0.08 (root mean squares; 3 and 6% of that gap). From each method's conduction edge, 27 two-electron levels of added O, and of N, F or Cl in an O's place, lay on average 0.60 eV higher in r²SCAN than in the RPA with G₀W₀'s edge, and 0.42 higher in HSE06 (20 and 14% of G₀W₀'s gap). DD-PBE0's and HISS's differed from the RPA's by 2 and 4% of it (root mean squares). No energy or level of this defect in an amorphous film was compared with a measurement, so those and their trends with composition are unchecked. In crystals, the enthalpies of making Zn₃N₂, GaN and InN from their metals' oxides and N₂, with O₂ given off, were compared with measured ones, at 298 K and with r²SCAN's harmonic modes. HSE06's were 8% too low (0.39 eV for each N; a root mean square), which misses our bar of 0.2 eV, DD-PBE0's 8%, r²SCAN's 6% and HISS's 3%. HSE06's changes between metals were off by 22% of the measured changes, within our bar of 50%. In crystalline ZnO, the (0/−1) level's depth under the conduction edge was compared with a measured optical threshold. HSE06's was 45% too shallow (0.95 eV), which misses our bar of 0.3 eV, r²SCAN's 72%, DD-PBE0's 30% and HISS's 27%, though a threshold can overstate a level's depth. There HSE06 puts most of the neutral form's hole on N, as is observed. The level's change between oxides is unchecked. HSE06's gap of amorphous InGaZnO₄ is 21% under measured ones, and DD-PBE0's and HISS's are 8 to 9% over."], "members": [{"member": "cell 1, site 118 (In2GaZn)", "r²SCAN": 4.1, "HSE06": 3.83, "DD-PBE0": 3.44, "HISS": 3.63, "HSE06, relaxed": 3.79}, {"member": "cell 1, site 146 (InGaZn2)", "r²SCAN": 4.17, "HSE06": 3.93, "DD-PBE0": 3.55, "HISS": 3.75, "HSE06, relaxed": 3.9}, {"member": "cell 2, site 133 (InGaZn2)", "r²SCAN": 3.46, "HSE06": 3.31, "DD-PBE0": 2.94, "HISS": 3.23, "HSE06, relaxed": 3.27}, {"member": "cell 2, site 146 (InGaZn2)", "r²SCAN": 3.93, "HSE06": 3.69, "DD-PBE0": 3.3, "HISS": 3.49, "HSE06, relaxed": 3.64}, {"member": "cell 3, site 101 (In2Ga)", "r²SCAN": 4.26, "HSE06": 4.07, "DD-PBE0": 3.7, "HISS": 3.95, "HSE06, relaxed": 4.03}, {"member": "cell 3, site 167 (In2Zn2)", "r²SCAN": 4.27, "HSE06": 3.99, "DD-PBE0": 3.57, "HISS": 3.7, "HSE06, relaxed": 3.95}, {"member": "cell 4, site 121 (InGa2Zn)", "note": "Its defect led to a lower form of the cell. ", "r²SCAN": 3.95, "HSE06": 3.54, "DD-PBE0": 3.1, "HISS": 3.03, "HSE06, relaxed": 3.5}, {"member": "cell 4, site 79 (InGaZn2)", "r²SCAN": 4.03, "HSE06": 3.79, "DD-PBE0": 3.4, "HISS": 3.58, "HSE06, relaxed": 3.76}, {"member": "cell 5, site 122 (In2Ga2)", "note": "Its defect led to a lower form of the cell. ", "r²SCAN": 3.88, "HSE06": 3.69, "DD-PBE0": 3.32, "HISS": 3.56, "HSE06, relaxed": 3.64}, {"member": "cell 5, site 145 (InGaZn2)", "note": "Its defect led to a lower form of the cell.", "r²SCAN": 4.11, "HSE06": 3.87, "DD-PBE0": 3.48, "HISS": 3.66, "HSE06, relaxed": 3.85}, {"member": "cell 6, site 118 (In2Ga)", "note": "Its own metals are In2GaZn.", "r²SCAN": 3.8, "HSE06": 3.59, "DD-PBE0": 3.2, "HISS": 3.41, "HSE06, relaxed": 3.54}, {"member": "cell 6, site 80 (In2Zn)", "note": "Its own metals are In2GaZn.", "r²SCAN": 4.9, "HSE06": 4.74, "DD-PBE0": 4.38, "HISS": 4.68, "HSE06, relaxed": 4.69}, {"member": "cell 7, site 145 (In2GaZn)", "r²SCAN": 3.8, "HSE06": 3.55, "DD-PBE0": 3.16, "HISS": 3.34, "HSE06, relaxed": 3.51}, {"member": "cell 7, site 73 (In2Ga2)", "r²SCAN": 4.27, "HSE06": 4.02, "DD-PBE0": 3.63, "HISS": 3.84, "HSE06, relaxed": 3.98}, {"member": "cell 8, site 107 (GaZn3)", "note": "Its own metals are GaZn4. ", "r²SCAN": 4.29, "HSE06": 4.05, "DD-PBE0": 3.66, "HISS": 3.86, "HSE06, relaxed": 4.01}, {"member": "cell 8, site 125 (InZn3)", "r²SCAN": 3.57, "HSE06": 3.35, "DD-PBE0": 2.97, "HISS": 3.15, "HSE06, relaxed": 3.32}], "agreement": {"margin": 0.05, "all methods": {"on_each_member's_sign": {"agree": 16, "disagree": 0}, "on_each_pair's_order": {"agree": 99, "disagree": 6, "too_close_to_tell": 15}}, "HSE06 against r²SCAN": {"on_each_member's_sign": {"agree": 16, "disagree": 0}, "on_each_pair's_order": {"agree": 105, "disagree": 1, "too_close_to_tell": 14}, "mean_difference": -0.236, "mean_absolute_difference_as_percent_of_the_mean_size": 5.8, "mean_absolute_difference_in_changes_between_members_as_percent_of_their_mean_size": 16.2}, "DD-PBE0 against r²SCAN": {"on_each_member's_sign": {"agree": 16, "disagree": 0}, "on_each_pair's_order": {"agree": 104, "disagree": 3, "too_close_to_tell": 13}, "mean_difference": -0.624, "mean_absolute_difference_as_percent_of_the_mean_size": 15.4, "mean_absolute_difference_in_changes_between_members_as_percent_of_their_mean_size": 21.4}, "HISS against r²SCAN": {"on_each_member's_sign": {"agree": 16, "disagree": 0}, "on_each_pair's_order": {"agree": 100, "disagree": 6, "too_close_to_tell": 14}, "mean_difference": -0.433, "mean_absolute_difference_as_percent_of_the_mean_size": 10.7, "mean_absolute_difference_in_changes_between_members_as_percent_of_their_mean_size": 41.5}, "HSE06, relaxed against r²SCAN": {"on_each_member's_sign": {"agree": 16, "disagree": 0}, "on_each_pair's_order": {"agree": 103, "disagree": 1, "too_close_to_tell": 16}, "mean_difference": -0.276, "mean_absolute_difference_as_percent_of_the_mean_size": 6.8, "mean_absolute_difference_in_changes_between_members_as_percent_of_their_mean_size": 16.0}}}, {"quantity": "the energy of filling the same site's vacancy from ½N₂, from charge 0 to −1, with electrons at the conduction edge, in eV", "methods_and_checks": ["Plane-wave PAW DFT in our DFT code, in periodic amorphous cells of about 72 metal atoms that a learned potential quenched and r²SCAN relaxed. r²SCAN found the structures, and the hybrids are single points there. DD-PBE0 has 1/ε∞ of exact exchange, and HISS is a double range-separated hybrid. Each site is an O that was chosen at random, apart from its cell's others. \"HSE06, relaxed\" is no single point, but has each structure converged again in HSE06. At each charge DFT relaxed starting structures about the site. Where a first round of those gave a form of the wanted sort, with an even number of electrons, a learned potential proposed more. The lowest form of that sort was taken, which needn't be the lowest in the cell. Where hops were searched, it then settled, step by step, into any lower minimum that it reaches with its charge kept, either over less than 0.2 eV or, if that minimum is no hop away, by a way no higher than its lowest hop. The film wasn't annealed about it. At −1 it's the ion N³⁻ at the chosen O's site, or within 2.5 Å of it. At 0 that N has one hole, and at +1 it's bonded to a neighbouring O, wherever the two then lie. A lone N with two holes, or one that is bonded to several O, wasn't searched. A single hole counts as trapped if two atoms have at least 0.45 of its spin in r²SCAN, by Hirshfeld's moments. r²SCAN tends to spread a hole, and to distort the film too little about it. It may find none where a hybrid would, and the hybrids' single points may bind one too weakly. That, or a missed form, would make the correlation energy U too low. A formation energy has the Fermi level at the same method's conduction edge, counts N from ½N₂ and O from ½O₂ at rest, and has Kumagai and Oba's correction for a charge's images. A level (q/q′) is the Fermi level at which those charges' lowest forms tie. Unless they say otherwise, levels are counted from the same method's conduction edge in the perfect cell, with its atoms at rest, so a positive one is in the band. The valence edge is that cell's highest filled level, and a level under it means that the holes would rather be in the band. Two charges' forms may lie at different places, and what is calculated from both then includes the energy of that move. A site that has no such form, as one that traps nothing, has no value. At 30 sites of ten such defects in three compositions, r²SCAN's search was repeated with up to twice the starts and other random shakes. Of their 55 forms, 51 kept their energy within 0.05 eV. The other four differed by 0.3 to 0.5 eV (20 to 35% of r²SCAN's mean gap), two each way, so a search can miss a lower form. In cells four times as large, relaxed again in r²SCAN at the lower cutoff and with no new search, 55 formation energies moved by 0.13 eV, and 39 levels by 0.12 (root mean squares; both about 9% of that gap). Those of charged added O, of two holes and of two trapped electrons moved by up to 0.5. At the same structures, 16 r²SCAN levels differed in VASP by 0.04 eV, and 47 formation energies by 0.08 (root mean squares; 3 and 6% of that gap). From each method's conduction edge, 27 two-electron levels of added O, and of N, F or Cl in an O's place, lay on average 0.60 eV higher in r²SCAN than in the RPA with G₀W₀'s edge, and 0.42 higher in HSE06 (20 and 14% of G₀W₀'s gap). DD-PBE0's and HISS's differed from the RPA's by 2 and 4% of it (root mean squares). No energy or level of this defect in an amorphous film was compared with a measurement, so those and their trends with composition are unchecked. In crystals, the enthalpies of making Zn₃N₂, GaN and InN from their metals' oxides and N₂, with O₂ given off, were compared with measured ones, at 298 K and with r²SCAN's harmonic modes. HSE06's were 8% too low (0.39 eV for each N; a root mean square), which misses our bar of 0.2 eV, DD-PBE0's 8%, r²SCAN's 6% and HISS's 3%. HSE06's changes between metals were off by 22% of the measured changes, within our bar of 50%. In crystalline ZnO, the (0/−1) level's depth under the conduction edge was compared with a measured optical threshold. HSE06's was 45% too shallow (0.95 eV), which misses our bar of 0.3 eV, r²SCAN's 72%, DD-PBE0's 30% and HISS's 27%, though a threshold can overstate a level's depth. There HSE06 puts most of the neutral form's hole on N, as is observed. The level's change between oxides is unchecked. HSE06's gap of amorphous InGaZnO₄ is 21% under measured ones, and DD-PBE0's and HISS's are 8 to 9% over."], "members": [{"member": "cell 1, site 118 (In2GaZn)", "r²SCAN": -0.11, "HSE06": -0.15, "DD-PBE0": -0.62, "HISS": -0.85, "HSE06, relaxed": -0.18}, {"member": "cell 1, site 146 (InGaZn2)", "r²SCAN": -0.16, "HSE06": -0.28, "DD-PBE0": -0.76, "HISS": -1.01, "HSE06, relaxed": -0.3}, {"member": "cell 2, site 133 (InGaZn2)", "r²SCAN": -0.51, "HSE06": -0.43, "DD-PBE0": -0.86, "HISS": -0.93, "HSE06, relaxed": -0.47}, {"member": "cell 2, site 146 (InGaZn2)", "r²SCAN": -0.07, "HSE06": -0.15, "DD-PBE0": -0.61, "HISS": -0.82, "HSE06, relaxed": -0.2}, {"member": "cell 3, site 101 (In2Ga)", "r²SCAN": 0.84, "HSE06": 0.92, "DD-PBE0": 0.49, "HISS": 0.39}, {"member": "cell 3, site 167 (In2Zn2)", "r²SCAN": 0.4, "HSE06": 0.29, "DD-PBE0": -0.21, "HISS": -0.57, "HSE06, relaxed": 0.26}, {"member": "cell 4, site 79 (InGaZn2)", "r²SCAN": -0.12, "HSE06": -0.18, "DD-PBE0": -0.64, "HISS": -0.87, "HSE06, relaxed": -0.2}, {"member": "cell 6, site 118 (In2Ga)", "r²SCAN": 0.41, "HSE06": 0.47, "DD-PBE0": 0.03, "HISS": -0.12, "HSE06, relaxed": 0.45}, {"member": "cell 6, site 80 (In2Zn)", "r²SCAN": 1.48, "HSE06": 1.52, "DD-PBE0": 1.09, "HISS": 1.04, "HSE06, relaxed": 1.47}, {"member": "cell 7, site 145 (In2GaZn)", "r²SCAN": 0.64, "HSE06": 0.55, "DD-PBE0": 0.1, "HISS": -0.17, "HSE06, relaxed": 0.54}, {"member": "cell 7, site 73 (In2Ga2)", "r²SCAN": 0.25, "HSE06": 0.17, "DD-PBE0": -0.32, "HISS": -0.53, "HSE06, relaxed": 0.2}, {"member": "cell 8, site 125 (InZn3)", "r²SCAN": 0.07, "HSE06": 0.11, "DD-PBE0": -0.33, "HISS": -0.44, "HSE06, relaxed": 0.08}], "agreement": {"margin": 0.05, "all methods": {"on_each_member's_sign": {"agree": 7, "disagree": 5}, "on_each_pair's_order": {"agree": 55, "disagree": 3, "too_close_to_tell": 8}}, "HSE06 against r²SCAN": {"on_each_member's_sign": {"agree": 12, "disagree": 0}, "on_each_pair's_order": {"agree": 60, "disagree": 0, "too_close_to_tell": 6}, "mean_difference": -0.0233, "mean_absolute_difference_as_percent_of_the_mean_size": 17.4, "mean_absolute_difference_in_changes_between_members_as_percent_of_their_mean_size": 14.7}, "DD-PBE0 against r²SCAN": {"on_each_member's_sign": {"agree": 8, "disagree": 3, "too_close_to_tell": 1}, "on_each_pair's_order": {"agree": 59, "disagree": 0, "too_close_to_tell": 7}, "mean_difference": -0.48, "mean_absolute_difference_as_percent_of_the_mean_size": 113.8, "mean_absolute_difference_in_changes_between_members_as_percent_of_their_mean_size": 18.9}, "HISS against r²SCAN": {"on_each_member's_sign": {"agree": 7, "disagree": 5}, "on_each_pair's_order": {"agree": 55, "disagree": 3, "too_close_to_tell": 8}, "mean_difference": -0.667, "mean_absolute_difference_as_percent_of_the_mean_size": 158.1, "mean_absolute_difference_in_changes_between_members_as_percent_of_their_mean_size": 35.3}, "HSE06, relaxed against r²SCAN": {"on_each_member's_sign": {"agree": 11, "disagree": 0}, "on_each_pair's_order": {"agree": 49, "disagree": 0, "too_close_to_tell": 6}, "mean_difference": -0.0573, "mean_absolute_difference_as_percent_of_the_mean_size": 19.2, "mean_absolute_difference_in_changes_between_members_as_percent_of_their_mean_size": 14.0}}}, {"quantity": "the energy of filling the same site's vacancy from ½N₂, from charge +2 to −1, with electrons at the conduction edge, in eV", "methods_and_checks": ["Plane-wave PAW DFT in our DFT code, in periodic amorphous cells of about 72 metal atoms that a learned potential quenched and r²SCAN relaxed. r²SCAN found the structures, and the hybrids are single points there. DD-PBE0 has 1/ε∞ of exact exchange, and HISS is a double range-separated hybrid. Each site is an O that was chosen at random, apart from its cell's others. \"HSE06, relaxed\" is no single point, but has each structure converged again in HSE06. At each charge DFT relaxed starting structures about the site. Where a first round of those gave a form of the wanted sort, with an even number of electrons, a learned potential proposed more. The lowest form of that sort was taken, which needn't be the lowest in the cell. Where hops were searched, it then settled, step by step, into any lower minimum that it reaches with its charge kept, either over less than 0.2 eV or, if that minimum is no hop away, by a way no higher than its lowest hop. The film wasn't annealed about it. At −1 it's the ion N³⁻ at the chosen O's site, or within 2.5 Å of it. At 0 that N has one hole, and at +1 it's bonded to a neighbouring O, wherever the two then lie. A lone N with two holes, or one that is bonded to several O, wasn't searched. A single hole counts as trapped if two atoms have at least 0.45 of its spin in r²SCAN, by Hirshfeld's moments. r²SCAN tends to spread a hole, and to distort the film too little about it. It may find none where a hybrid would, and the hybrids' single points may bind one too weakly. That, or a missed form, would make the correlation energy U too low. A formation energy has the Fermi level at the same method's conduction edge, counts N from ½N₂ and O from ½O₂ at rest, and has Kumagai and Oba's correction for a charge's images. A level (q/q′) is the Fermi level at which those charges' lowest forms tie. Unless they say otherwise, levels are counted from the same method's conduction edge in the perfect cell, with its atoms at rest, so a positive one is in the band. The valence edge is that cell's highest filled level, and a level under it means that the holes would rather be in the band. Two charges' forms may lie at different places, and what is calculated from both then includes the energy of that move. A site that has no such form, as one that traps nothing, has no value. At 30 sites of ten such defects in three compositions, r²SCAN's search was repeated with up to twice the starts and other random shakes. Of their 55 forms, 51 kept their energy within 0.05 eV. The other four differed by 0.3 to 0.5 eV (20 to 35% of r²SCAN's mean gap), two each way, so a search can miss a lower form. In cells four times as large, relaxed again in r²SCAN at the lower cutoff and with no new search, 55 formation energies moved by 0.13 eV, and 39 levels by 0.12 (root mean squares; both about 9% of that gap). Those of charged added O, of two holes and of two trapped electrons moved by up to 0.5. At the same structures, 16 r²SCAN levels differed in VASP by 0.04 eV, and 47 formation energies by 0.08 (root mean squares; 3 and 6% of that gap). From each method's conduction edge, 27 two-electron levels of added O, and of N, F or Cl in an O's place, lay on average 0.60 eV higher in r²SCAN than in the RPA with G₀W₀'s edge, and 0.42 higher in HSE06 (20 and 14% of G₀W₀'s gap). DD-PBE0's and HISS's differed from the RPA's by 2 and 4% of it (root mean squares). No energy or level of this defect in an amorphous film was compared with a measurement, so those and their trends with composition are unchecked. In crystals, the enthalpies of making Zn₃N₂, GaN and InN from their metals' oxides and N₂, with O₂ given off, were compared with measured ones, at 298 K and with r²SCAN's harmonic modes. HSE06's were 8% too low (0.39 eV for each N; a root mean square), which misses our bar of 0.2 eV, DD-PBE0's 8%, r²SCAN's 6% and HISS's 3%. HSE06's changes between metals were off by 22% of the measured changes, within our bar of 50%. In crystalline ZnO, the (0/−1) level's depth under the conduction edge was compared with a measured optical threshold. HSE06's was 45% too shallow (0.95 eV), which misses our bar of 0.3 eV, r²SCAN's 72%, DD-PBE0's 30% and HISS's 27%, though a threshold can overstate a level's depth. There HSE06 puts most of the neutral form's hole on N, as is observed. The level's change between oxides is unchecked. HSE06's gap of amorphous InGaZnO₄ is 21% under measured ones, and DD-PBE0's and HISS's are 8 to 9% over."], "members": [{"member": "cell 1, site 118 (In2GaZn)", "r²SCAN": 0.08, "HSE06": -0.54, "DD-PBE0": -1.85, "HISS": -1.97, "HSE06, relaxed": -0.61}, {"member": "cell 1, site 146 (InGaZn2)", "r²SCAN": 1.3, "HSE06": 0.68, "DD-PBE0": -0.59, "HISS": -0.58}, {"member": "cell 2, site 133 (InGaZn2)", "r²SCAN": 0.52, "HSE06": 0.06, "DD-PBE0": -1.2, "HISS": -1.19, "HSE06, relaxed": -0.01}, {"member": "cell 2, site 146 (InGaZn2)", "r²SCAN": -0.3, "HSE06": -0.95, "DD-PBE0": -2.28, "HISS": -2.5, "HSE06, relaxed": -1.03}, {"member": "cell 3, site 101 (In2Ga)", "r²SCAN": 1.02, "HSE06": 0.61, "DD-PBE0": -0.63, "HISS": -0.55, "HSE06, relaxed": 0.5}, {"member": "cell 3, site 167 (In2Zn2)", "r²SCAN": 0.23, "HSE06": -0.42, "DD-PBE0": -1.77, "HISS": -2.05, "HSE06, relaxed": -0.49}, {"member": "cell 4, site 79 (InGaZn2)", "r²SCAN": -0.85, "HSE06": -1.37, "DD-PBE0": -2.61, "HISS": -2.6, "HSE06, relaxed": -1.44}, {"member": "cell 6, site 118 (In2Ga)", "r²SCAN": 0.85, "HSE06": 0.58, "DD-PBE0": -0.68, "HISS": -0.65, "HSE06, relaxed": 0.51}, {"member": "cell 6, site 80 (In2Zn)", "r²SCAN": 2.13, "HSE06": 1.72, "DD-PBE0": 0.49, "HISS": 0.67, "HSE06, relaxed": 1.58}, {"member": "cell 7, site 145 (In2GaZn)", "r²SCAN": 0.46, "HSE06": 0.01, "DD-PBE0": -1.22, "HISS": -1.2, "HSE06, relaxed": -0.04}, {"member": "cell 7, site 73 (In2Ga2)", "r²SCAN": 1.65, "HSE06": 1.31, "DD-PBE0": 0.11, "HISS": 0.33, "HSE06, relaxed": 1.23}, {"member": "cell 8, site 125 (InZn3)", "r²SCAN": -0.13, "HSE06": -0.51, "DD-PBE0": -1.72, "HISS": -1.53, "HSE06, relaxed": -0.63}], "agreement": {"margin": 0.05, "all methods": {"on_each_member's_sign": {"agree": 5, "disagree": 7}, "on_each_pair's_order": {"agree": 60, "disagree": 3, "too_close_to_tell": 3}}, "HSE06 against r²SCAN": {"on_each_member's_sign": {"agree": 9, "disagree": 2, "too_close_to_tell": 1}, "on_each_pair's_order": {"agree": 63, "disagree": 0, "too_close_to_tell": 3}, "mean_difference": -0.482, "mean_absolute_difference_as_percent_of_the_mean_size": 60.7, "mean_absolute_difference_in_changes_between_members_as_percent_of_their_mean_size": 15.0}, "DD-PBE0 against r²SCAN": {"on_each_member's_sign": {"agree": 5, "disagree": 7}, "on_each_pair's_order": {"agree": 61, "disagree": 1, "too_close_to_tell": 4}, "mean_difference": -1.74, "mean_absolute_difference_as_percent_of_the_mean_size": 219.6, "mean_absolute_difference_in_changes_between_members_as_percent_of_their_mean_size": 19.6}, "HISS against r²SCAN": {"on_each_member's_sign": {"agree": 5, "disagree": 7}, "on_each_pair's_order": {"agree": 61, "disagree": 3, "too_close_to_tell": 2}, "mean_difference": -1.73, "mean_absolute_difference_as_percent_of_the_mean_size": 218.3, "mean_absolute_difference_in_changes_between_members_as_percent_of_their_mean_size": 36.4}, "HSE06, relaxed against r²SCAN": {"on_each_member's_sign": {"agree": 7, "disagree": 2, "too_close_to_tell": 2}, "on_each_pair's_order": {"agree": 52, "disagree": 0, "too_close_to_tell": 3}, "mean_difference": -0.554, "mean_absolute_difference_as_percent_of_the_mean_size": 74.1, "mean_absolute_difference_in_changes_between_members_as_percent_of_their_mean_size": 14.0}}}]}